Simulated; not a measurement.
{"series": "Added H atoms in amorphous In–Ga–Zn oxides with In:Zn = 1:1", "what_changes": "Ga's share of the cations, and the rate of cooling where the members' names differ in it", "about": "These values are gathered from the members' own records, and the series may have further members that aren't given here. A pair of members is compared in the methods that have both. The methods disagree on it if two put it in opposite orders, each by more than any stated margin, and it's otherwise too close to tell if one is within that margin. Signs are counted likewise. A percentage is null where the mean size is within the margin. Agreement between methods doesn't show that they're right.", "quantities": [{"quantity": "the share of sites that aren't at charge +1 with the Fermi level at the conduction edge, before any hop, in %", "methods_and_checks": ["Plane-wave PAW DFT, in periodic amorphous cells of about 72 metal atoms that a learned potential quenched and r²SCAN relaxed. r²SCAN found the structures, and the hybrids are single points there. DD-PBE0 has 1/ε∞ of exact exchange, and HISS is a double range-separated hybrid. \"HSE06, relaxed\" is no single point, but has each structure converged again in HSE06. At each charge DFT relaxed starting structures about the site, and for a full shell that stayed there a learned potential proposed more. The lowest form at the site was taken, which needn't be the lowest in the cell. Where hops were searched, it then settled, step by step, into any lower minimum that it reaches with its electrons kept, either over less than 0.2 eV or, if that minimum is no hop away, by a way no higher than its lowest hop. Values are for the settled form unless they say otherwise. H was searched throughout one sphere, of radius 3.5 Å about an O, so its forms lie at different places. At +1 it's a hydroxyl. At −1 it was searched as H⁻ on metal, and separately as a hydroxyl beside two electrons that metals trap within 4.2 Å of the H, and a level takes the lower of those in each method unless it says otherwise. That second search mostly began by drawing two metals together as the O between them made way. It had no learned potential, hops or settling, so how fast its form arises is unknown, and charge 0 wasn't started from it. A formation energy has the Fermi level at the conduction edge, counts O from ½O₂ and H from ½H₂ at rest, and has Kumagai and Oba's correction for a charge's images. A level (q/q′) is the Fermi level at which those charges tie. Levels are counted from the same method's conduction edge in the perfect cell, with its atoms at rest, so a negative one is in the gap and a positive one in the band. A site that traps nothing in r²SCAN counts as a donor in the hybrids too, in which no search was made. From each method's conduction edge, 29 levels lay on average 0.57 eV higher in r²SCAN than in the RPA with G₀W₀'s edge, and 0.40 higher in HSE06 (19 and 14% of G₀W₀'s gap). DD-PBE0's and HISS's differed from the RPA's by 2 and 5% of it (root mean squares), though their gaps are 17% wider. In a larger sample r²SCAN's offset from the RPA was about 60% greater in Ga₂O₃ than in In-rich films, and HSE06's 35% (from seven and eight levels), so both probably understate a fall in levels with Ga. Shallow forms may ionise in a larger cell, and are commonest in films with little Ga. We found no measured thermodynamic level or formation energy of this defect in an amorphous film, so those and their trends with composition are unchecked. r²SCAN and HSE06 make H a shallow donor in crystalline ZnO, In₂O₃ and β-Ga₂O₃, as H or muonium is observed to be, while DD-PBE0 and HISS put its (+1/−1) level 0.3 eV under β-Ga₂O₃'s conduction edge. In dense amorphous InGaZnO₄ each method makes the lowest H⁺ stabler than the lowest H⁻ up to the conduction edge, in all eight cells, and in HSE06 no neutral atom was stable at any of 58 sites, as measured carriers and muons imply. A hydroxyl beside two trapped electrons, which was searched after that check, is stabler than the cell's lowest H⁺ at the edge in one of them in DD-PBE0 and HISS, and in none in r²SCAN or HSE06. With no bar set, H⁻'s filled level there (at the 50 or so sites where it stood out from the valence band) was on average 27% shallower in HSE06 than a measured state that grows with H but may be OH's, and 3 to 6% deeper in HISS and DD-PBE0. Five of hydrogen's harmonic wavenumbers in crystalline ZnO and In₂O₃ were 5.3% from measured ones in r²SCAN (root mean square, with the stretches' anharmonicity taken out), which just misses our bar of 5%. HSE06's gap of amorphous InGaZnO₄ is 21% under measured ones, and DD-PBE0's and HISS's are 8 to 9% over."], "members": [{"member": "In:Ga:Zn = 1:0:1, cooled at 10 K/ps", "note": "Of 28 sites.", "r²SCAN": 0.0, "HSE06": 0.0, "DD-PBE0": 0.0, "HISS": 4.0}, {"member": "In:Ga:Zn = 2:1:2, cooled at 10 K/ps", "note": "Of 28 sites.", "r²SCAN": 0.0, "HSE06": 0.0, "DD-PBE0": 4.0, "HISS": 4.0}, {"member": "In:Ga:Zn = 1:1:1, cooled at 10 K/ps", "note": "Of 64 sites.", "r²SCAN": 0.0, "HSE06": 0.0, "DD-PBE0": 11.0, "HISS": 6.0}, {"member": "In:Ga:Zn = 1:2:1, cooled at 10 K/ps", "note": "Of 32 sites.", "r²SCAN": 0.0, "HSE06": 6.0, "DD-PBE0": 44.0, "HISS": 16.0}, {"member": "In:Ga:Zn = 1:4:1, cooled at 10 K/ps", "note": "Of 32 sites.", "r²SCAN": 3.0, "HSE06": 6.0, "DD-PBE0": 75.0, "HISS": 44.0}], "agreement": {"margin": 13.0, "all methods": {"on_each_member's_sign": {"agree": 0, "disagree": 0, "too_close_to_tell": 5}, "on_each_pair's_order": {"agree": 0, "disagree": 0, "too_close_to_tell": 10}}, "HSE06 against r²SCAN": {"on_each_member's_sign": {"agree": 0, "disagree": 0, "too_close_to_tell": 5}, "on_each_pair's_order": {"agree": 0, "disagree": 0, "too_close_to_tell": 10}, "mean_difference": 1.8, "mean_absolute_difference_as_percent_of_the_mean_size": null, "mean_absolute_difference_in_changes_between_members_as_percent_of_their_mean_size": null}, "DD-PBE0 against r²SCAN": {"on_each_member's_sign": {"agree": 0, "disagree": 0, "too_close_to_tell": 5}, "on_each_pair's_order": {"agree": 0, "disagree": 0, "too_close_to_tell": 10}, "mean_difference": 26.2, "mean_absolute_difference_as_percent_of_the_mean_size": null, "mean_absolute_difference_in_changes_between_members_as_percent_of_their_mean_size": null}, "HISS against r²SCAN": {"on_each_member's_sign": {"agree": 0, "disagree": 0, "too_close_to_tell": 5}, "on_each_pair's_order": {"agree": 0, "disagree": 0, "too_close_to_tell": 10}, "mean_difference": 14.2, "mean_absolute_difference_as_percent_of_the_mean_size": null, "mean_absolute_difference_in_changes_between_members_as_percent_of_their_mean_size": null}}}, {"quantity": "the mean over sites of the level (+1/−1) from the conduction edge, in eV", "methods_and_checks": ["Plane-wave PAW DFT, in periodic amorphous cells of about 72 metal atoms that a learned potential quenched and r²SCAN relaxed. r²SCAN found the structures, and the hybrids are single points there. DD-PBE0 has 1/ε∞ of exact exchange, and HISS is a double range-separated hybrid. \"HSE06, relaxed\" is no single point, but has each structure converged again in HSE06. At each charge DFT relaxed starting structures about the site, and for a full shell that stayed there a learned potential proposed more. The lowest form at the site was taken, which needn't be the lowest in the cell. Where hops were searched, it then settled, step by step, into any lower minimum that it reaches with its electrons kept, either over less than 0.2 eV or, if that minimum is no hop away, by a way no higher than its lowest hop. Values are for the settled form unless they say otherwise. H was searched throughout one sphere, of radius 3.5 Å about an O, so its forms lie at different places. At +1 it's a hydroxyl. At −1 it was searched as H⁻ on metal, and separately as a hydroxyl beside two electrons that metals trap within 4.2 Å of the H, and a level takes the lower of those in each method unless it says otherwise. That second search mostly began by drawing two metals together as the O between them made way. It had no learned potential, hops or settling, so how fast its form arises is unknown, and charge 0 wasn't started from it. A formation energy has the Fermi level at the conduction edge, counts O from ½O₂ and H from ½H₂ at rest, and has Kumagai and Oba's correction for a charge's images. A level (q/q′) is the Fermi level at which those charges tie. Levels are counted from the same method's conduction edge in the perfect cell, with its atoms at rest, so a negative one is in the gap and a positive one in the band. A site that has no such form, as one that traps nothing, has no value. Two sites of a cell that give the same values, as where they lead to one form, count once. The methods share their sites, so they can agree on a difference that is only the sites' scatter, and the margin is only about one standard error of a difference. From each method's conduction edge, 29 levels lay on average 0.57 eV higher in r²SCAN than in the RPA with G₀W₀'s edge, and 0.40 higher in HSE06 (19 and 14% of G₀W₀'s gap). DD-PBE0's and HISS's differed from the RPA's by 2 and 5% of it (root mean squares), though their gaps are 17% wider. In a larger sample r²SCAN's offset from the RPA was about 60% greater in Ga₂O₃ than in In-rich films, and HSE06's 35% (from seven and eight levels), so both probably understate a fall in levels with Ga. Shallow forms may ionise in a larger cell, and are commonest in films with little Ga. We found no measured thermodynamic level or formation energy of this defect in an amorphous film, so those and their trends with composition are unchecked. r²SCAN and HSE06 make H a shallow donor in crystalline ZnO, In₂O₃ and β-Ga₂O₃, as H or muonium is observed to be, while DD-PBE0 and HISS put its (+1/−1) level 0.3 eV under β-Ga₂O₃'s conduction edge. In dense amorphous InGaZnO₄ each method makes the lowest H⁺ stabler than the lowest H⁻ up to the conduction edge, in all eight cells, and in HSE06 no neutral atom was stable at any of 58 sites, as measured carriers and muons imply. A hydroxyl beside two trapped electrons, which was searched after that check, is stabler than the cell's lowest H⁺ at the edge in one of them in DD-PBE0 and HISS, and in none in r²SCAN or HSE06. With no bar set, H⁻'s filled level there (at the 50 or so sites where it stood out from the valence band) was on average 27% shallower in HSE06 than a measured state that grows with H but may be OH's, and 3 to 6% deeper in HISS and DD-PBE0. Five of hydrogen's harmonic wavenumbers in crystalline ZnO and In₂O₃ were 5.3% from measured ones in r²SCAN (root mean square, with the stretches' anharmonicity taken out), which just misses our bar of 5%. HSE06's gap of amorphous InGaZnO₄ is 21% under measured ones, and DD-PBE0's and HISS's are 8 to 9% over."], "members": [{"member": "In:Ga:Zn = 1:0:1, cooled at 10 K/ps", "note": "Over 25 of 28 sites, with a standard error of about 0.05. At 15 of those 25 sites it rests on a form that is shallow in r²SCAN, with a filled level over the conduction edge or within 0.3 eV of it, and half or more of such forms ionised in a larger cell.", "r²SCAN": 1.09, "HSE06": 0.93, "DD-PBE0": 0.64, "HISS": 0.63, "HSE06, relaxed": 0.89}, {"member": "In:Ga:Zn = 2:1:2, cooled at 10 K/ps", "note": "Over 26 of 28 sites, with a standard error of about 0.04. At 14 of those 26 sites it rests on a form that is shallow in r²SCAN, with a filled level over the conduction edge or within 0.3 eV of it, and half or more of such forms ionised in a larger cell.", "r²SCAN": 0.97, "HSE06": 0.81, "DD-PBE0": 0.46, "HISS": 0.55, "HSE06, relaxed": 0.77}, {"member": "In:Ga:Zn = 1:1:1, cooled at 10 K/ps", "note": "Over 62 of 64 sites, with a standard error of about 0.03. At 23 of those 62 sites it rests on a form that is shallow in r²SCAN, with a filled level over the conduction edge or within 0.3 eV of it, and half or more of such forms ionised in a larger cell.", "r²SCAN": 0.87, "HSE06": 0.68, "DD-PBE0": 0.29, "HISS": 0.39, "HSE06, relaxed": 0.64}, {"member": "In:Ga:Zn = 1:2:1, cooled at 10 K/ps", "note": "Over 32 of 32 sites, with a standard error of about 0.04. At 8 of those 32 sites it rests on a form that is shallow in r²SCAN, with a filled level over the conduction edge or within 0.3 eV of it, and half or more of such forms ionised in a larger cell.", "r²SCAN": 0.7, "HSE06": 0.5, "DD-PBE0": 0.07, "HISS": 0.19, "HSE06, relaxed": 0.46}, {"member": "In:Ga:Zn = 1:4:1, cooled at 10 K/ps", "note": "Over 31 of 32 sites, with a standard error of about 0.04. At 4 of those 31 sites it rests on a form that is shallow in r²SCAN, with a filled level over the conduction edge or within 0.3 eV of it, and half or more of such forms ionised in a larger cell.", "r²SCAN": 0.56, "HSE06": 0.34, "DD-PBE0": -0.12, "HISS": 0.02, "HSE06, relaxed": 0.31}], "agreement": {"margin": 0.07, "all methods": {"on_each_member's_sign": {"agree": 3, "disagree": 1, "too_close_to_tell": 1}, "on_each_pair's_order": {"agree": 10, "disagree": 0}}, "HSE06 against r²SCAN": {"on_each_member's_sign": {"agree": 5, "disagree": 0}, "on_each_pair's_order": {"agree": 10, "disagree": 0}, "mean_difference": -0.186, "mean_absolute_difference_as_percent_of_the_mean_size": 22.2, "mean_absolute_difference_in_changes_between_members_as_percent_of_their_mean_size": 12.0}, "DD-PBE0 against r²SCAN": {"on_each_member's_sign": {"agree": 3, "disagree": 1, "too_close_to_tell": 1}, "on_each_pair's_order": {"agree": 10, "disagree": 0}, "mean_difference": -0.57, "mean_absolute_difference_as_percent_of_the_mean_size": 68.0, "mean_absolute_difference_in_changes_between_members_as_percent_of_their_mean_size": 43.6}, "HISS against r²SCAN": {"on_each_member's_sign": {"agree": 4, "disagree": 0, "too_close_to_tell": 1}, "on_each_pair's_order": {"agree": 10, "disagree": 0}, "mean_difference": -0.482, "mean_absolute_difference_as_percent_of_the_mean_size": 57.5, "mean_absolute_difference_in_changes_between_members_as_percent_of_their_mean_size": 21.8}, "HSE06, relaxed against r²SCAN": {"on_each_member's_sign": {"agree": 5, "disagree": 0}, "on_each_pair's_order": {"agree": 10, "disagree": 0}, "mean_difference": -0.224, "mean_absolute_difference_as_percent_of_the_mean_size": 26.7, "mean_absolute_difference_in_changes_between_members_as_percent_of_their_mean_size": 10.5}}}, {"quantity": "the mean over sites of the level (+1/−1) from the conduction edge once each charge has made the most downhill of its lowest few hops, if any, in eV", "methods_and_checks": ["Plane-wave PAW DFT, in periodic amorphous cells of about 72 metal atoms that a learned potential quenched and r²SCAN relaxed. r²SCAN found the structures, and the hybrids are single points there. DD-PBE0 has 1/ε∞ of exact exchange, and HISS is a double range-separated hybrid. \"HSE06, relaxed\" is no single point, but has each structure converged again in HSE06. At each charge DFT relaxed starting structures about the site, and for a full shell that stayed there a learned potential proposed more. The lowest form at the site was taken, which needn't be the lowest in the cell. Where hops were searched, it then settled, step by step, into any lower minimum that it reaches with its electrons kept, either over less than 0.2 eV or, if that minimum is no hop away, by a way no higher than its lowest hop. Values are for the settled form unless they say otherwise. H was searched throughout one sphere, of radius 3.5 Å about an O, so its forms lie at different places. At +1 it's a hydroxyl. At −1 it was searched as H⁻ on metal, and separately as a hydroxyl beside two electrons that metals trap within 4.2 Å of the H, and a level takes the lower of those in each method unless it says otherwise. That second search mostly began by drawing two metals together as the O between them made way. It had no learned potential, hops or settling, so how fast its form arises is unknown, and charge 0 wasn't started from it. A formation energy has the Fermi level at the conduction edge, counts O from ½O₂ and H from ½H₂ at rest, and has Kumagai and Oba's correction for a charge's images. A level (q/q′) is the Fermi level at which those charges tie. Levels are counted from the same method's conduction edge in the perfect cell, with its atoms at rest, so a negative one is in the gap and a positive one in the band. A site that has no such form, as one that traps nothing, has no value. Two sites of a cell that give the same values, as where they lead to one form, count once. The methods share their sites, so they can agree on a difference that is only the sites' scatter, and the margin is only about one standard error of a difference. From each method's conduction edge, 29 levels lay on average 0.57 eV higher in r²SCAN than in the RPA with G₀W₀'s edge, and 0.40 higher in HSE06 (19 and 14% of G₀W₀'s gap). DD-PBE0's and HISS's differed from the RPA's by 2 and 5% of it (root mean squares), though their gaps are 17% wider. In a larger sample r²SCAN's offset from the RPA was about 60% greater in Ga₂O₃ than in In-rich films, and HSE06's 35% (from seven and eight levels), so both probably understate a fall in levels with Ga. Shallow forms may ionise in a larger cell, and are commonest in films with little Ga. We found no measured thermodynamic level or formation energy of this defect in an amorphous film, so those and their trends with composition are unchecked. r²SCAN and HSE06 make H a shallow donor in crystalline ZnO, In₂O₃ and β-Ga₂O₃, as H or muonium is observed to be, while DD-PBE0 and HISS put its (+1/−1) level 0.3 eV under β-Ga₂O₃'s conduction edge. In dense amorphous InGaZnO₄ each method makes the lowest H⁺ stabler than the lowest H⁻ up to the conduction edge, in all eight cells, and in HSE06 no neutral atom was stable at any of 58 sites, as measured carriers and muons imply. A hydroxyl beside two trapped electrons, which was searched after that check, is stabler than the cell's lowest H⁺ at the edge in one of them in DD-PBE0 and HISS, and in none in r²SCAN or HSE06. With no bar set, H⁻'s filled level there (at the 50 or so sites where it stood out from the valence band) was on average 27% shallower in HSE06 than a measured state that grows with H but may be OH's, and 3 to 6% deeper in HISS and DD-PBE0. Five of hydrogen's harmonic wavenumbers in crystalline ZnO and In₂O₃ were 5.3% from measured ones in r²SCAN (root mean square, with the stretches' anharmonicity taken out), which just misses our bar of 5%. HSE06's gap of amorphous InGaZnO₄ is 21% under measured ones, and DD-PBE0's and HISS's are 8 to 9% over."], "members": [{"member": "In:Ga:Zn = 1:0:1, cooled at 10 K/ps", "note": "Over 25 of 28 sites, with a standard error of about 0.05. At 15 of those 25 sites it rests on a form that is shallow in r²SCAN, with a filled level over the conduction edge or within 0.3 eV of it, and half or more of such forms ionised in a larger cell.", "r²SCAN": 1.09, "HSE06": 0.93, "DD-PBE0": 0.64, "HISS": 0.63, "HSE06, relaxed": 0.89}, {"member": "In:Ga:Zn = 2:1:2, cooled at 10 K/ps", "note": "Over 26 of 28 sites, with a standard error of about 0.04. At 14 of those 26 sites it rests on a form that is shallow in r²SCAN, with a filled level over the conduction edge or within 0.3 eV of it, and half or more of such forms ionised in a larger cell.", "r²SCAN": 0.97, "HSE06": 0.81, "DD-PBE0": 0.47, "HISS": 0.55, "HSE06, relaxed": 0.77}, {"member": "In:Ga:Zn = 1:1:1, cooled at 10 K/ps", "note": "Over 62 of 64 sites, with a standard error of about 0.03. At 23 of those 62 sites it rests on a form that is shallow in r²SCAN, with a filled level over the conduction edge or within 0.3 eV of it, and half or more of such forms ionised in a larger cell.", "r²SCAN": 0.88, "HSE06": 0.7, "DD-PBE0": 0.31, "HISS": 0.4, "HSE06, relaxed": 0.66}, {"member": "In:Ga:Zn = 1:2:1, cooled at 10 K/ps", "note": "Over 32 of 32 sites, with a standard error of about 0.04. At 8 of those 32 sites it rests on a form that is shallow in r²SCAN, with a filled level over the conduction edge or within 0.3 eV of it, and half or more of such forms ionised in a larger cell.", "r²SCAN": 0.71, "HSE06": 0.51, "DD-PBE0": 0.08, "HISS": 0.2, "HSE06, relaxed": 0.47}, {"member": "In:Ga:Zn = 1:4:1, cooled at 10 K/ps", "note": "Over 32 of 32 sites, with a standard error of about 0.03. At 4 of those 32 sites it rests on a form that is shallow in r²SCAN, with a filled level over the conduction edge or within 0.3 eV of it, and half or more of such forms ionised in a larger cell.", "r²SCAN": 0.56, "HSE06": 0.35, "DD-PBE0": -0.12, "HISS": 0.03, "HSE06, relaxed": 0.32}], "agreement": {"margin": 0.07, "all methods": {"on_each_member's_sign": {"agree": 4, "disagree": 1}, "on_each_pair's_order": {"agree": 10, "disagree": 0}}, "HSE06 against r²SCAN": {"on_each_member's_sign": {"agree": 5, "disagree": 0}, "on_each_pair's_order": {"agree": 10, "disagree": 0}, "mean_difference": -0.182, "mean_absolute_difference_as_percent_of_the_mean_size": 21.6, "mean_absolute_difference_in_changes_between_members_as_percent_of_their_mean_size": 10.6}, "DD-PBE0 against r²SCAN": {"on_each_member's_sign": {"agree": 4, "disagree": 1}, "on_each_pair's_order": {"agree": 10, "disagree": 0}, "mean_difference": -0.566, "mean_absolute_difference_as_percent_of_the_mean_size": 67.2, "mean_absolute_difference_in_changes_between_members_as_percent_of_their_mean_size": 44.7}, "HISS against r²SCAN": {"on_each_member's_sign": {"agree": 4, "disagree": 0, "too_close_to_tell": 1}, "on_each_pair's_order": {"agree": 10, "disagree": 0}, "mean_difference": -0.48, "mean_absolute_difference_as_percent_of_the_mean_size": 57.0, "mean_absolute_difference_in_changes_between_members_as_percent_of_their_mean_size": 20.5}, "HSE06, relaxed against r²SCAN": {"on_each_member's_sign": {"agree": 5, "disagree": 0}, "on_each_pair's_order": {"agree": 10, "disagree": 0}, "mean_difference": -0.22, "mean_absolute_difference_as_percent_of_the_mean_size": 26.1, "mean_absolute_difference_in_changes_between_members_as_percent_of_their_mean_size": 9.1}}}, {"quantity": "the mean over sites of the formation energy at charge +1, in eV", "methods_and_checks": ["Plane-wave PAW DFT, in periodic amorphous cells of about 72 metal atoms that a learned potential quenched and r²SCAN relaxed. r²SCAN found the structures, and the hybrids are single points there. DD-PBE0 has 1/ε∞ of exact exchange, and HISS is a double range-separated hybrid. \"HSE06, relaxed\" is no single point, but has each structure converged again in HSE06. At each charge DFT relaxed starting structures about the site, and for a full shell that stayed there a learned potential proposed more. The lowest form at the site was taken, which needn't be the lowest in the cell. Where hops were searched, it then settled, step by step, into any lower minimum that it reaches with its electrons kept, either over less than 0.2 eV or, if that minimum is no hop away, by a way no higher than its lowest hop. Values are for the settled form unless they say otherwise. H was searched throughout one sphere, of radius 3.5 Å about an O, so its forms lie at different places. At +1 it's a hydroxyl. At −1 it was searched as H⁻ on metal, and separately as a hydroxyl beside two electrons that metals trap within 4.2 Å of the H, and a level takes the lower of those in each method unless it says otherwise. That second search mostly began by drawing two metals together as the O between them made way. It had no learned potential, hops or settling, so how fast its form arises is unknown, and charge 0 wasn't started from it. A formation energy has the Fermi level at the conduction edge, counts O from ½O₂ and H from ½H₂ at rest, and has Kumagai and Oba's correction for a charge's images. A level (q/q′) is the Fermi level at which those charges tie. Levels are counted from the same method's conduction edge in the perfect cell, with its atoms at rest, so a negative one is in the gap and a positive one in the band. A site that has no such form, as one that traps nothing, has no value. Two sites of a cell that give the same values, as where they lead to one form, count once. The methods share their sites, so they can agree on a difference that is only the sites' scatter, and the margin is only about one standard error of a difference. From each method's conduction edge, 29 levels lay on average 0.57 eV higher in r²SCAN than in the RPA with G₀W₀'s edge, and 0.40 higher in HSE06 (19 and 14% of G₀W₀'s gap). DD-PBE0's and HISS's differed from the RPA's by 2 and 5% of it (root mean squares), though their gaps are 17% wider. In a larger sample r²SCAN's offset from the RPA was about 60% greater in Ga₂O₃ than in In-rich films, and HSE06's 35% (from seven and eight levels), so both probably understate a fall in levels with Ga. Shallow forms may ionise in a larger cell, and are commonest in films with little Ga. We found no measured thermodynamic level or formation energy of this defect in an amorphous film, so those and their trends with composition are unchecked. r²SCAN and HSE06 make H a shallow donor in crystalline ZnO, In₂O₃ and β-Ga₂O₃, as H or muonium is observed to be, while DD-PBE0 and HISS put its (+1/−1) level 0.3 eV under β-Ga₂O₃'s conduction edge. In dense amorphous InGaZnO₄ each method makes the lowest H⁺ stabler than the lowest H⁻ up to the conduction edge, in all eight cells, and in HSE06 no neutral atom was stable at any of 58 sites, as measured carriers and muons imply. A hydroxyl beside two trapped electrons, which was searched after that check, is stabler than the cell's lowest H⁺ at the edge in one of them in DD-PBE0 and HISS, and in none in r²SCAN or HSE06. With no bar set, H⁻'s filled level there (at the 50 or so sites where it stood out from the valence band) was on average 27% shallower in HSE06 than a measured state that grows with H but may be OH's, and 3 to 6% deeper in HISS and DD-PBE0. Five of hydrogen's harmonic wavenumbers in crystalline ZnO and In₂O₃ were 5.3% from measured ones in r²SCAN (root mean square, with the stretches' anharmonicity taken out), which just misses our bar of 5%. HSE06's gap of amorphous InGaZnO₄ is 21% under measured ones, and DD-PBE0's and HISS's are 8 to 9% over."], "members": [{"member": "In:Ga:Zn = 1:0:1, cooled at 10 K/ps", "note": "Over 26 of 28 sites, with a standard error of about 0.04.", "r²SCAN": -1.2, "HSE06": -1.07, "DD-PBE0": -0.78, "HISS": -0.74, "HSE06, relaxed": -1.03}, {"member": "In:Ga:Zn = 2:1:2, cooled at 10 K/ps", "note": "Over 25 of 28 sites, with a standard error of about 0.05.", "r²SCAN": -1.14, "HSE06": -1.0, "DD-PBE0": -0.66, "HISS": -0.72, "HSE06, relaxed": -0.96}, {"member": "In:Ga:Zn = 1:1:1, cooled at 10 K/ps", "note": "Over 60 of 64 sites, with a standard error of about 0.03.", "r²SCAN": -0.93, "HSE06": -0.75, "DD-PBE0": -0.36, "HISS": -0.43, "HSE06, relaxed": -0.71}, {"member": "In:Ga:Zn = 1:2:1, cooled at 10 K/ps", "note": "Over 30 of 32 sites, with a standard error of about 0.05.", "r²SCAN": -0.69, "HSE06": -0.49, "DD-PBE0": -0.06, "HISS": -0.16, "HSE06, relaxed": -0.46}, {"member": "In:Ga:Zn = 1:4:1, cooled at 10 K/ps", "note": "Over 32 of 32 sites, with a standard error of about 0.05.", "r²SCAN": -0.51, "HSE06": -0.31, "DD-PBE0": 0.16, "HISS": 0.03, "HSE06, relaxed": -0.28}], "agreement": {"margin": 0.07, "all methods": {"on_each_member's_sign": {"agree": 3, "disagree": 1, "too_close_to_tell": 1}, "on_each_pair's_order": {"agree": 9, "disagree": 0, "too_close_to_tell": 1}}, "HSE06 against r²SCAN": {"on_each_member's_sign": {"agree": 5, "disagree": 0}, "on_each_pair's_order": {"agree": 9, "disagree": 0, "too_close_to_tell": 1}, "mean_difference": 0.17, "mean_absolute_difference_as_percent_of_the_mean_size": 19.0, "mean_absolute_difference_in_changes_between_members_as_percent_of_their_mean_size": 10.9}, "DD-PBE0 against r²SCAN": {"on_each_member's_sign": {"agree": 3, "disagree": 1, "too_close_to_tell": 1}, "on_each_pair's_order": {"agree": 9, "disagree": 0, "too_close_to_tell": 1}, "mean_difference": 0.554, "mean_absolute_difference_as_percent_of_the_mean_size": 62.0, "mean_absolute_difference_in_changes_between_members_as_percent_of_their_mean_size": 35.5}, "HISS against r²SCAN": {"on_each_member's_sign": {"agree": 4, "disagree": 0, "too_close_to_tell": 1}, "on_each_pair's_order": {"agree": 9, "disagree": 0, "too_close_to_tell": 1}, "mean_difference": 0.49, "mean_absolute_difference_as_percent_of_the_mean_size": 54.8, "mean_absolute_difference_in_changes_between_members_as_percent_of_their_mean_size": 16.9}, "HSE06, relaxed against r²SCAN": {"on_each_member's_sign": {"agree": 5, "disagree": 0}, "on_each_pair's_order": {"agree": 9, "disagree": 0, "too_close_to_tell": 1}, "mean_difference": 0.206, "mean_absolute_difference_as_percent_of_the_mean_size": 23.0, "mean_absolute_difference_in_changes_between_members_as_percent_of_their_mean_size": 9.3}}}, {"quantity": "the mean over sites of the formation energy at charge −1, in eV", "methods_and_checks": ["Plane-wave PAW DFT, in periodic amorphous cells of about 72 metal atoms that a learned potential quenched and r²SCAN relaxed. r²SCAN found the structures, and the hybrids are single points there. DD-PBE0 has 1/ε∞ of exact exchange, and HISS is a double range-separated hybrid. \"HSE06, relaxed\" is no single point, but has each structure converged again in HSE06. At each charge DFT relaxed starting structures about the site, and for a full shell that stayed there a learned potential proposed more. The lowest form at the site was taken, which needn't be the lowest in the cell. Where hops were searched, it then settled, step by step, into any lower minimum that it reaches with its electrons kept, either over less than 0.2 eV or, if that minimum is no hop away, by a way no higher than its lowest hop. Values are for the settled form unless they say otherwise. H was searched throughout one sphere, of radius 3.5 Å about an O, so its forms lie at different places. At +1 it's a hydroxyl. At −1 it was searched as H⁻ on metal, and separately as a hydroxyl beside two electrons that metals trap within 4.2 Å of the H, and a level takes the lower of those in each method unless it says otherwise. That second search mostly began by drawing two metals together as the O between them made way. It had no learned potential, hops or settling, so how fast its form arises is unknown, and charge 0 wasn't started from it. A formation energy has the Fermi level at the conduction edge, counts O from ½O₂ and H from ½H₂ at rest, and has Kumagai and Oba's correction for a charge's images. A level (q/q′) is the Fermi level at which those charges tie. Levels are counted from the same method's conduction edge in the perfect cell, with its atoms at rest, so a negative one is in the gap and a positive one in the band. A site that has no such form, as one that traps nothing, has no value. Two sites of a cell that give the same values, as where they lead to one form, count once. The methods share their sites, so they can agree on a difference that is only the sites' scatter, and the margin is only about one standard error of a difference. From each method's conduction edge, 29 levels lay on average 0.57 eV higher in r²SCAN than in the RPA with G₀W₀'s edge, and 0.40 higher in HSE06 (19 and 14% of G₀W₀'s gap). DD-PBE0's and HISS's differed from the RPA's by 2 and 5% of it (root mean squares), though their gaps are 17% wider. In a larger sample r²SCAN's offset from the RPA was about 60% greater in Ga₂O₃ than in In-rich films, and HSE06's 35% (from seven and eight levels), so both probably understate a fall in levels with Ga. Shallow forms may ionise in a larger cell, and are commonest in films with little Ga. We found no measured thermodynamic level or formation energy of this defect in an amorphous film, so those and their trends with composition are unchecked. r²SCAN and HSE06 make H a shallow donor in crystalline ZnO, In₂O₃ and β-Ga₂O₃, as H or muonium is observed to be, while DD-PBE0 and HISS put its (+1/−1) level 0.3 eV under β-Ga₂O₃'s conduction edge. In dense amorphous InGaZnO₄ each method makes the lowest H⁺ stabler than the lowest H⁻ up to the conduction edge, in all eight cells, and in HSE06 no neutral atom was stable at any of 58 sites, as measured carriers and muons imply. A hydroxyl beside two trapped electrons, which was searched after that check, is stabler than the cell's lowest H⁺ at the edge in one of them in DD-PBE0 and HISS, and in none in r²SCAN or HSE06. With no bar set, H⁻'s filled level there (at the 50 or so sites where it stood out from the valence band) was on average 27% shallower in HSE06 than a measured state that grows with H but may be OH's, and 3 to 6% deeper in HISS and DD-PBE0. Five of hydrogen's harmonic wavenumbers in crystalline ZnO and In₂O₃ were 5.3% from measured ones in r²SCAN (root mean square, with the stretches' anharmonicity taken out), which just misses our bar of 5%. HSE06's gap of amorphous InGaZnO₄ is 21% under measured ones, and DD-PBE0's and HISS's are 8 to 9% over."], "members": [{"member": "In:Ga:Zn = 1:0:1, cooled at 10 K/ps", "note": "Over 26 of 28 sites, with a standard error of about 0.10. At 16 of those 26 sites it rests on a form that is shallow in r²SCAN, with a filled level over the conduction edge or within 0.3 eV of it, and half or more of such forms ionised in a larger cell.", "r²SCAN": 0.93, "HSE06": 0.76, "DD-PBE0": 0.46, "HISS": 0.49, "HSE06, relaxed": 0.71}, {"member": "In:Ga:Zn = 2:1:2, cooled at 10 K/ps", "note": "Over 27 of 28 sites, with a standard error of about 0.07. At 14 of those 27 sites it rests on a form that is shallow in r²SCAN, with a filled level over the conduction edge or within 0.3 eV of it, and half or more of such forms ionised in a larger cell.", "r²SCAN": 0.8, "HSE06": 0.61, "DD-PBE0": 0.27, "HISS": 0.36, "HSE06, relaxed": 0.57}, {"member": "In:Ga:Zn = 1:1:1, cooled at 10 K/ps", "note": "Over 61 of 64 sites, with a standard error of about 0.05. At 23 of those 61 sites it rests on a form that is shallow in r²SCAN, with a filled level over the conduction edge or within 0.3 eV of it, and half or more of such forms ionised in a larger cell.", "r²SCAN": 0.82, "HSE06": 0.62, "DD-PBE0": 0.23, "HISS": 0.36, "HSE06, relaxed": 0.58}, {"member": "In:Ga:Zn = 1:2:1, cooled at 10 K/ps", "note": "Over 32 of 32 sites, with a standard error of about 0.07. At 8 of those 32 sites it rests on a form that is shallow in r²SCAN, with a filled level over the conduction edge or within 0.3 eV of it, and half or more of such forms ionised in a larger cell.", "r²SCAN": 0.69, "HSE06": 0.49, "DD-PBE0": 0.06, "HISS": 0.21, "HSE06, relaxed": 0.45}, {"member": "In:Ga:Zn = 1:4:1, cooled at 10 K/ps", "note": "Over 31 of 32 sites, with a standard error of about 0.07. At 4 of those 31 sites it rests on a form that is shallow in r²SCAN, with a filled level over the conduction edge or within 0.3 eV of it, and half or more of such forms ionised in a larger cell.", "r²SCAN": 0.59, "HSE06": 0.36, "DD-PBE0": -0.1, "HISS": 0.07, "HSE06, relaxed": 0.33}], "agreement": {"margin": 0.14, "all methods": {"on_each_member's_sign": {"agree": 3, "disagree": 0, "too_close_to_tell": 2}, "on_each_pair's_order": {"agree": 4, "disagree": 0, "too_close_to_tell": 6}}, "HSE06 against r²SCAN": {"on_each_member's_sign": {"agree": 5, "disagree": 0}, "on_each_pair's_order": {"agree": 4, "disagree": 0, "too_close_to_tell": 6}, "mean_difference": -0.198, "mean_absolute_difference_as_percent_of_the_mean_size": 25.8, "mean_absolute_difference_in_changes_between_members_as_percent_of_their_mean_size": 16.0}, "DD-PBE0 against r²SCAN": {"on_each_member's_sign": {"agree": 3, "disagree": 0, "too_close_to_tell": 2}, "on_each_pair's_order": {"agree": 4, "disagree": 0, "too_close_to_tell": 6}, "mean_difference": -0.582, "mean_absolute_difference_as_percent_of_the_mean_size": 76.0, "mean_absolute_difference_in_changes_between_members_as_percent_of_their_mean_size": 66.7}, "HISS against r²SCAN": {"on_each_member's_sign": {"agree": 4, "disagree": 0, "too_close_to_tell": 1}, "on_each_pair's_order": {"agree": 4, "disagree": 0, "too_close_to_tell": 6}, "mean_difference": -0.468, "mean_absolute_difference_as_percent_of_the_mean_size": 61.1, "mean_absolute_difference_in_changes_between_members_as_percent_of_their_mean_size": 24.7}, "HSE06, relaxed against r²SCAN": {"on_each_member's_sign": {"agree": 5, "disagree": 0}, "on_each_pair's_order": {"agree": 4, "disagree": 0, "too_close_to_tell": 6}, "mean_difference": -0.238, "mean_absolute_difference_as_percent_of_the_mean_size": 31.1, "mean_absolute_difference_in_changes_between_members_as_percent_of_their_mean_size": 11.1}}}, {"quantity": "the mean over sites of the highest filled Kohn–Sham level with over 8% on H, where that is near or over the valence edge, at charge −1, from the conduction edge, in eV", "methods_and_checks": ["Plane-wave PAW DFT, in periodic amorphous cells of about 72 metal atoms that a learned potential quenched and r²SCAN relaxed. r²SCAN found the structures, and the hybrids are single points there. DD-PBE0 has 1/ε∞ of exact exchange, and HISS is a double range-separated hybrid. \"HSE06, relaxed\" is no single point, but has each structure converged again in HSE06. At each charge DFT relaxed starting structures about the site, and for a full shell that stayed there a learned potential proposed more. The lowest form at the site was taken, which needn't be the lowest in the cell. Where hops were searched, it then settled, step by step, into any lower minimum that it reaches with its electrons kept, either over less than 0.2 eV or, if that minimum is no hop away, by a way no higher than its lowest hop. Values are for the settled form unless they say otherwise. H was searched throughout one sphere, of radius 3.5 Å about an O, so its forms lie at different places. At +1 it's a hydroxyl. At −1 it was searched as H⁻ on metal, and separately as a hydroxyl beside two electrons that metals trap within 4.2 Å of the H, and a level takes the lower of those in each method unless it says otherwise. That second search mostly began by drawing two metals together as the O between them made way. It had no learned potential, hops or settling, so how fast its form arises is unknown, and charge 0 wasn't started from it. A formation energy has the Fermi level at the conduction edge, counts O from ½O₂ and H from ½H₂ at rest, and has Kumagai and Oba's correction for a charge's images. A level (q/q′) is the Fermi level at which those charges tie. Levels are counted from the same method's conduction edge in the perfect cell, with its atoms at rest, so a negative one is in the gap and a positive one in the band. A site that has no such form, as one that traps nothing, has no value. Two sites of a cell that give the same values, as where they lead to one form, count once. The methods share their sites, so they can agree on a difference that is only the sites' scatter, and the margin is only about one standard error of a difference. From each method's conduction edge, 29 levels lay on average 0.57 eV higher in r²SCAN than in the RPA with G₀W₀'s edge, and 0.40 higher in HSE06 (19 and 14% of G₀W₀'s gap). DD-PBE0's and HISS's differed from the RPA's by 2 and 5% of it (root mean squares), though their gaps are 17% wider. In a larger sample r²SCAN's offset from the RPA was about 60% greater in Ga₂O₃ than in In-rich films, and HSE06's 35% (from seven and eight levels), so both probably understate a fall in levels with Ga. Shallow forms may ionise in a larger cell, and are commonest in films with little Ga. We found no measured thermodynamic level or formation energy of this defect in an amorphous film, so those and their trends with composition are unchecked. r²SCAN and HSE06 make H a shallow donor in crystalline ZnO, In₂O₃ and β-Ga₂O₃, as H or muonium is observed to be, while DD-PBE0 and HISS put its (+1/−1) level 0.3 eV under β-Ga₂O₃'s conduction edge. In dense amorphous InGaZnO₄ each method makes the lowest H⁺ stabler than the lowest H⁻ up to the conduction edge, in all eight cells, and in HSE06 no neutral atom was stable at any of 58 sites, as measured carriers and muons imply. A hydroxyl beside two trapped electrons, which was searched after that check, is stabler than the cell's lowest H⁺ at the edge in one of them in DD-PBE0 and HISS, and in none in r²SCAN or HSE06. With no bar set, H⁻'s filled level there (at the 50 or so sites where it stood out from the valence band) was on average 27% shallower in HSE06 than a measured state that grows with H but may be OH's, and 3 to 6% deeper in HISS and DD-PBE0. Five of hydrogen's harmonic wavenumbers in crystalline ZnO and In₂O₃ were 5.3% from measured ones in r²SCAN (root mean square, with the stretches' anharmonicity taken out), which just misses our bar of 5%. HSE06's gap of amorphous InGaZnO₄ is 21% under measured ones, and DD-PBE0's and HISS's are 8 to 9% over."], "members": [{"member": "In:Ga:Zn = 1:0:1, cooled at 10 K/ps", "note": "Over 19 of 28 sites, with a standard error of about 0.04. It leaves out any site whose level is buried in the valence band in one of these methods, and so may be too shallow. At 1 of those 19 sites it rests on a form that is shallow in r²SCAN, with a filled level over the conduction edge or within 0.3 eV of it, and half or more of such forms ionised in a larger cell.", "r²SCAN": -0.63, "HSE06": -1.52, "DD-PBE0": -2.18, "HISS": -2.3, "HSE06, relaxed": -1.58}, {"member": "In:Ga:Zn = 2:1:2, cooled at 10 K/ps", "note": "Over 24 of 28 sites, with a standard error of about 0.04. It leaves out any site whose level is buried in the valence band in one of these methods, and so may be too shallow.", "HSE06": -1.81, "DD-PBE0": -2.63, "HISS": -2.62, "HSE06, relaxed": -1.86}, {"member": "In:Ga:Zn = 1:1:1, cooled at 10 K/ps", "note": "Over 50 of 64 sites, with a standard error of about 0.03. It leaves out any site whose level is buried in the valence band in one of these methods, and so may be too shallow.", "HSE06": -2.05, "DD-PBE0": -2.98, "HISS": -2.87, "HSE06, relaxed": -2.1}, {"member": "In:Ga:Zn = 1:2:1, cooled at 10 K/ps", "note": "Over 22 of 32 sites, with a standard error of about 0.04. It leaves out any site whose level is buried in the valence band in one of these methods, and so may be too shallow.", "r²SCAN": -1.35, "HSE06": -2.31, "DD-PBE0": -3.34, "HISS": -3.14, "HSE06, relaxed": -2.35}, {"member": "In:Ga:Zn = 1:4:1, cooled at 10 K/ps", "note": "Over 27 of 32 sites, with a standard error of about 0.05. It leaves out any site whose level is buried in the valence band in one of these methods, and so may be too shallow.", "r²SCAN": -1.49, "HSE06": -2.45, "DD-PBE0": -3.55, "HISS": -3.3, "HSE06, relaxed": -2.47}], "agreement": {"margin": 0.07, "all methods": {"on_each_member's_sign": {"agree": 5, "disagree": 0}, "on_each_pair's_order": {"agree": 10, "disagree": 0}}, "DD-PBE0 against HSE06": {"on_each_member's_sign": {"agree": 5, "disagree": 0}, "on_each_pair's_order": {"agree": 10, "disagree": 0}, "mean_difference": -0.908, "mean_absolute_difference_as_percent_of_the_mean_size": 44.8, "mean_absolute_difference_in_changes_between_members_as_percent_of_their_mean_size": 46.2}, "HISS against HSE06": {"on_each_member's_sign": {"agree": 5, "disagree": 0}, "on_each_pair's_order": {"agree": 10, "disagree": 0}, "mean_difference": -0.818, "mean_absolute_difference_as_percent_of_the_mean_size": 40.3, "mean_absolute_difference_in_changes_between_members_as_percent_of_their_mean_size": 6.8}, "HSE06, relaxed against HSE06": {"on_each_member's_sign": {"agree": 5, "disagree": 0}, "on_each_pair's_order": {"agree": 10, "disagree": 0}, "mean_difference": -0.044, "mean_absolute_difference_as_percent_of_the_mean_size": 2.2, "mean_absolute_difference_in_changes_between_members_as_percent_of_their_mean_size": 3.8}, "r²SCAN against HSE06": {"on_each_member's_sign": {"agree": 3, "disagree": 0}, "on_each_pair's_order": {"agree": 3, "disagree": 0}, "mean_difference": 0.937, "mean_absolute_difference_as_percent_of_the_mean_size": 44.7, "mean_absolute_difference_in_changes_between_members_as_percent_of_their_mean_size": 7.5}}}, {"quantity": "the mean over sites of the trapped electrons' Kohn–Sham level, where it's the highest filled one, at charge −1, from the conduction edge, in eV", "methods_and_checks": ["Plane-wave PAW DFT, in periodic amorphous cells of about 72 metal atoms that a learned potential quenched and r²SCAN relaxed. r²SCAN found the structures, and the hybrids are single points there. DD-PBE0 has 1/ε∞ of exact exchange, and HISS is a double range-separated hybrid. \"HSE06, relaxed\" is no single point, but has each structure converged again in HSE06. At each charge DFT relaxed starting structures about the site, and for a full shell that stayed there a learned potential proposed more. The lowest form at the site was taken, which needn't be the lowest in the cell. Where hops were searched, it then settled, step by step, into any lower minimum that it reaches with its electrons kept, either over less than 0.2 eV or, if that minimum is no hop away, by a way no higher than its lowest hop. Values are for the settled form unless they say otherwise. H was searched throughout one sphere, of radius 3.5 Å about an O, so its forms lie at different places. At +1 it's a hydroxyl. At −1 it was searched as H⁻ on metal, and separately as a hydroxyl beside two electrons that metals trap within 4.2 Å of the H, and a level takes the lower of those in each method unless it says otherwise. That second search mostly began by drawing two metals together as the O between them made way. It had no learned potential, hops or settling, so how fast its form arises is unknown, and charge 0 wasn't started from it. A formation energy has the Fermi level at the conduction edge, counts O from ½O₂ and H from ½H₂ at rest, and has Kumagai and Oba's correction for a charge's images. A level (q/q′) is the Fermi level at which those charges tie. Levels are counted from the same method's conduction edge in the perfect cell, with its atoms at rest, so a negative one is in the gap and a positive one in the band. A site that has no such form, as one that traps nothing, has no value. Two sites of a cell that give the same values, as where they lead to one form, count once. The methods share their sites, so they can agree on a difference that is only the sites' scatter, and the margin is only about one standard error of a difference. From each method's conduction edge, 29 levels lay on average 0.57 eV higher in r²SCAN than in the RPA with G₀W₀'s edge, and 0.40 higher in HSE06 (19 and 14% of G₀W₀'s gap). DD-PBE0's and HISS's differed from the RPA's by 2 and 5% of it (root mean squares), though their gaps are 17% wider. In a larger sample r²SCAN's offset from the RPA was about 60% greater in Ga₂O₃ than in In-rich films, and HSE06's 35% (from seven and eight levels), so both probably understate a fall in levels with Ga. Shallow forms may ionise in a larger cell, and are commonest in films with little Ga. We found no measured thermodynamic level or formation energy of this defect in an amorphous film, so those and their trends with composition are unchecked. r²SCAN and HSE06 make H a shallow donor in crystalline ZnO, In₂O₃ and β-Ga₂O₃, as H or muonium is observed to be, while DD-PBE0 and HISS put its (+1/−1) level 0.3 eV under β-Ga₂O₃'s conduction edge. In dense amorphous InGaZnO₄ each method makes the lowest H⁺ stabler than the lowest H⁻ up to the conduction edge, in all eight cells, and in HSE06 no neutral atom was stable at any of 58 sites, as measured carriers and muons imply. A hydroxyl beside two trapped electrons, which was searched after that check, is stabler than the cell's lowest H⁺ at the edge in one of them in DD-PBE0 and HISS, and in none in r²SCAN or HSE06. With no bar set, H⁻'s filled level there (at the 50 or so sites where it stood out from the valence band) was on average 27% shallower in HSE06 than a measured state that grows with H but may be OH's, and 3 to 6% deeper in HISS and DD-PBE0. Five of hydrogen's harmonic wavenumbers in crystalline ZnO and In₂O₃ were 5.3% from measured ones in r²SCAN (root mean square, with the stretches' anharmonicity taken out), which just misses our bar of 5%. HSE06's gap of amorphous InGaZnO₄ is 21% under measured ones, and DD-PBE0's and HISS's are 8 to 9% over."], "members": [{"member": "In:Ga:Zn = 1:0:1, cooled at 10 K/ps", "note": "Over 26 of 28 sites, with a standard error of about 0.07. It leaves out any site whose level is buried in the valence band in one of these methods, and so may be too shallow. At 18 of those 26 sites it rests on a form that is shallow in r²SCAN, with a filled level over the conduction edge or within 0.3 eV of it, and half or more of such forms ionised in a larger cell.", "r²SCAN": -0.1, "HSE06": -0.61, "DD-PBE0": -1.24, "HISS": -1.07, "HSE06, relaxed": -0.72}, {"member": "In:Ga:Zn = 2:1:2, cooled at 10 K/ps", "note": "Over 27 of 28 sites, with a standard error of about 0.08. It leaves out any site whose level is buried in the valence band in one of these methods, and so may be too shallow. At 15 of those 27 sites it rests on a form that is shallow in r²SCAN, with a filled level over the conduction edge or within 0.3 eV of it, and half or more of such forms ionised in a larger cell.", "r²SCAN": -0.2, "HSE06": -0.74, "DD-PBE0": -1.49, "HISS": -1.21, "HSE06, relaxed": -0.88}, {"member": "In:Ga:Zn = 1:1:1, cooled at 10 K/ps", "note": "Over 59 of 64 sites, with a standard error of about 0.06. It leaves out any site whose level is buried in the valence band in one of these methods, and so may be too shallow. At 25 of those 59 sites it rests on a form that is shallow in r²SCAN, with a filled level over the conduction edge or within 0.3 eV of it, and half or more of such forms ionised in a larger cell.", "r²SCAN": -0.37, "HSE06": -0.94, "DD-PBE0": -1.77, "HISS": -1.42, "HSE06, relaxed": -1.06}, {"member": "In:Ga:Zn = 1:2:1, cooled at 10 K/ps", "note": "Over 30 of 32 sites, with a standard error of about 0.09. It leaves out any site whose level is buried in the valence band in one of these methods, and so may be too shallow. At 11 of those 30 sites it rests on a form that is shallow in r²SCAN, with a filled level over the conduction edge or within 0.3 eV of it, and half or more of such forms ionised in a larger cell.", "r²SCAN": -0.54, "HSE06": -1.16, "DD-PBE0": -2.09, "HISS": -1.69, "HSE06, relaxed": -1.24}, {"member": "In:Ga:Zn = 1:4:1, cooled at 10 K/ps", "note": "Over 31 of 32 sites, with a standard error of about 0.07. It leaves out any site whose level is buried in the valence band in one of these methods, and so may be too shallow. At 5 of those 31 sites it rests on a form that is shallow in r²SCAN, with a filled level over the conduction edge or within 0.3 eV of it, and half or more of such forms ionised in a larger cell.", "r²SCAN": -0.74, "HSE06": -1.39, "DD-PBE0": -2.39, "HISS": -1.95, "HSE06, relaxed": -1.46}], "agreement": {"margin": 0.13, "all methods": {"on_each_member's_sign": {"agree": 4, "disagree": 0, "too_close_to_tell": 1}, "on_each_pair's_order": {"agree": 9, "disagree": 0, "too_close_to_tell": 1}}, "HSE06 against r²SCAN": {"on_each_member's_sign": {"agree": 4, "disagree": 0, "too_close_to_tell": 1}, "on_each_pair's_order": {"agree": 9, "disagree": 0, "too_close_to_tell": 1}, "mean_difference": -0.578, "mean_absolute_difference_as_percent_of_the_mean_size": 148.2, "mean_absolute_difference_in_changes_between_members_as_percent_of_their_mean_size": 22.2}, "DD-PBE0 against r²SCAN": {"on_each_member's_sign": {"agree": 4, "disagree": 0, "too_close_to_tell": 1}, "on_each_pair's_order": {"agree": 9, "disagree": 0, "too_close_to_tell": 1}, "mean_difference": -1.41, "mean_absolute_difference_as_percent_of_the_mean_size": 360.5, "mean_absolute_difference_in_changes_between_members_as_percent_of_their_mean_size": 79.0}, "HISS against r²SCAN": {"on_each_member's_sign": {"agree": 4, "disagree": 0, "too_close_to_tell": 1}, "on_each_pair's_order": {"agree": 9, "disagree": 0, "too_close_to_tell": 1}, "mean_difference": -1.08, "mean_absolute_difference_as_percent_of_the_mean_size": 276.4, "mean_absolute_difference_in_changes_between_members_as_percent_of_their_mean_size": 38.3}, "HSE06, relaxed against r²SCAN": {"on_each_member's_sign": {"agree": 4, "disagree": 0, "too_close_to_tell": 1}, "on_each_pair's_order": {"agree": 9, "disagree": 0, "too_close_to_tell": 1}, "mean_difference": -0.682, "mean_absolute_difference_as_percent_of_the_mean_size": 174.9, "mean_absolute_difference_in_changes_between_members_as_percent_of_their_mean_size": 13.6}}}, {"quantity": "the mean over sites of the level (+1/−1) from the conduction edge with H⁻ alone at −1, in eV", "methods_and_checks": ["Plane-wave PAW DFT, in periodic amorphous cells of about 72 metal atoms that a learned potential quenched and r²SCAN relaxed. r²SCAN found the structures, and the hybrids are single points there. DD-PBE0 has 1/ε∞ of exact exchange, and HISS is a double range-separated hybrid. \"HSE06, relaxed\" is no single point, but has each structure converged again in HSE06. At each charge DFT relaxed starting structures about the site, and for a full shell that stayed there a learned potential proposed more. The lowest form at the site was taken, which needn't be the lowest in the cell. Where hops were searched, it then settled, step by step, into any lower minimum that it reaches with its electrons kept, either over less than 0.2 eV or, if that minimum is no hop away, by a way no higher than its lowest hop. Values are for the settled form unless they say otherwise. H was searched throughout one sphere, of radius 3.5 Å about an O, so its forms lie at different places. At +1 it's a hydroxyl. At −1 it was searched as H⁻ on metal, and separately as a hydroxyl beside two electrons that metals trap within 4.2 Å of the H, and a level takes the lower of those in each method unless it says otherwise. That second search mostly began by drawing two metals together as the O between them made way. It had no learned potential, hops or settling, so how fast its form arises is unknown, and charge 0 wasn't started from it. A formation energy has the Fermi level at the conduction edge, counts O from ½O₂ and H from ½H₂ at rest, and has Kumagai and Oba's correction for a charge's images. A level (q/q′) is the Fermi level at which those charges tie. Levels are counted from the same method's conduction edge in the perfect cell, with its atoms at rest, so a negative one is in the gap and a positive one in the band. A site that has no such form, as one that traps nothing, has no value. Two sites of a cell that give the same values, as where they lead to one form, count once. The methods share their sites, so they can agree on a difference that is only the sites' scatter, and the margin is only about one standard error of a difference. From each method's conduction edge, 29 levels lay on average 0.57 eV higher in r²SCAN than in the RPA with G₀W₀'s edge, and 0.40 higher in HSE06 (19 and 14% of G₀W₀'s gap). DD-PBE0's and HISS's differed from the RPA's by 2 and 5% of it (root mean squares), though their gaps are 17% wider. In a larger sample r²SCAN's offset from the RPA was about 60% greater in Ga₂O₃ than in In-rich films, and HSE06's 35% (from seven and eight levels), so both probably understate a fall in levels with Ga. Shallow forms may ionise in a larger cell, and are commonest in films with little Ga. We found no measured thermodynamic level or formation energy of this defect in an amorphous film, so those and their trends with composition are unchecked. r²SCAN and HSE06 make H a shallow donor in crystalline ZnO, In₂O₃ and β-Ga₂O₃, as H or muonium is observed to be, while DD-PBE0 and HISS put its (+1/−1) level 0.3 eV under β-Ga₂O₃'s conduction edge. In dense amorphous InGaZnO₄ each method makes the lowest H⁺ stabler than the lowest H⁻ up to the conduction edge, in all eight cells, and in HSE06 no neutral atom was stable at any of 58 sites, as measured carriers and muons imply. A hydroxyl beside two trapped electrons, which was searched after that check, is stabler than the cell's lowest H⁺ at the edge in one of them in DD-PBE0 and HISS, and in none in r²SCAN or HSE06. With no bar set, H⁻'s filled level there (at the 50 or so sites where it stood out from the valence band) was on average 27% shallower in HSE06 than a measured state that grows with H but may be OH's, and 3 to 6% deeper in HISS and DD-PBE0. Five of hydrogen's harmonic wavenumbers in crystalline ZnO and In₂O₃ were 5.3% from measured ones in r²SCAN (root mean square, with the stretches' anharmonicity taken out), which just misses our bar of 5%. HSE06's gap of amorphous InGaZnO₄ is 21% under measured ones, and DD-PBE0's and HISS's are 8 to 9% over."], "members": [{"member": "In:Ga:Zn = 1:0:1, cooled at 10 K/ps", "note": "Over 26 of 28 sites, with a standard error of about 0.04. At 1 of those 26 sites it rests on a form that is shallow in r²SCAN, with a filled level over the conduction edge or within 0.3 eV of it, and half or more of such forms ionised in a larger cell.", "r²SCAN": 1.33, "HSE06": 1.21, "DD-PBE0": 0.91, "HISS": 0.87, "HSE06, relaxed": 1.17}, {"member": "In:Ga:Zn = 2:1:2, cooled at 10 K/ps", "note": "Over 26 of 28 sites, with a standard error of about 0.03.", "r²SCAN": 1.22, "HSE06": 1.09, "DD-PBE0": 0.73, "HISS": 0.76, "HSE06, relaxed": 1.05}, {"member": "In:Ga:Zn = 1:1:1, cooled at 10 K/ps", "note": "Over 61 of 64 sites, with a standard error of about 0.02.", "r²SCAN": 1.07, "HSE06": 0.92, "DD-PBE0": 0.52, "HISS": 0.58, "HSE06, relaxed": 0.88}, {"member": "In:Ga:Zn = 1:2:1, cooled at 10 K/ps", "note": "Over 31 of 32 sites, with a standard error of about 0.05.", "r²SCAN": 0.84, "HSE06": 0.67, "DD-PBE0": 0.22, "HISS": 0.31, "HSE06, relaxed": 0.63}, {"member": "In:Ga:Zn = 1:4:1, cooled at 10 K/ps", "note": "Over 32 of 32 sites, with a standard error of about 0.05.", "r²SCAN": 0.76, "HSE06": 0.58, "DD-PBE0": 0.1, "HISS": 0.23, "HSE06, relaxed": 0.55}], "agreement": {"margin": 0.07, "all methods": {"on_each_member's_sign": {"agree": 5, "disagree": 0}, "on_each_pair's_order": {"agree": 10, "disagree": 0}}, "HSE06 against r²SCAN": {"on_each_member's_sign": {"agree": 5, "disagree": 0}, "on_each_pair's_order": {"agree": 10, "disagree": 0}, "mean_difference": -0.15, "mean_absolute_difference_as_percent_of_the_mean_size": 14.4, "mean_absolute_difference_in_changes_between_members_as_percent_of_their_mean_size": 10.5}, "DD-PBE0 against r²SCAN": {"on_each_member's_sign": {"agree": 5, "disagree": 0}, "on_each_pair's_order": {"agree": 10, "disagree": 0}, "mean_difference": -0.548, "mean_absolute_difference_as_percent_of_the_mean_size": 52.5, "mean_absolute_difference_in_changes_between_members_as_percent_of_their_mean_size": 40.1}, "HISS against r²SCAN": {"on_each_member's_sign": {"agree": 5, "disagree": 0}, "on_each_pair's_order": {"agree": 10, "disagree": 0}, "mean_difference": -0.494, "mean_absolute_difference_as_percent_of_the_mean_size": 47.3, "mean_absolute_difference_in_changes_between_members_as_percent_of_their_mean_size": 13.8}, "HSE06, relaxed against r²SCAN": {"on_each_member's_sign": {"agree": 5, "disagree": 0}, "on_each_pair's_order": {"agree": 10, "disagree": 0}, "mean_difference": -0.188, "mean_absolute_difference_as_percent_of_the_mean_size": 18.0, "mean_absolute_difference_in_changes_between_members_as_percent_of_their_mean_size": 9.2}}}, {"quantity": "the mean over sites of the formation energy at charge −1 with H⁻ alone, in eV", "methods_and_checks": ["Plane-wave PAW DFT, in periodic amorphous cells of about 72 metal atoms that a learned potential quenched and r²SCAN relaxed. r²SCAN found the structures, and the hybrids are single points there. DD-PBE0 has 1/ε∞ of exact exchange, and HISS is a double range-separated hybrid. \"HSE06, relaxed\" is no single point, but has each structure converged again in HSE06. At each charge DFT relaxed starting structures about the site, and for a full shell that stayed there a learned potential proposed more. The lowest form at the site was taken, which needn't be the lowest in the cell. Where hops were searched, it then settled, step by step, into any lower minimum that it reaches with its electrons kept, either over less than 0.2 eV or, if that minimum is no hop away, by a way no higher than its lowest hop. Values are for the settled form unless they say otherwise. H was searched throughout one sphere, of radius 3.5 Å about an O, so its forms lie at different places. At +1 it's a hydroxyl. At −1 it was searched as H⁻ on metal, and separately as a hydroxyl beside two electrons that metals trap within 4.2 Å of the H, and a level takes the lower of those in each method unless it says otherwise. That second search mostly began by drawing two metals together as the O between them made way. It had no learned potential, hops or settling, so how fast its form arises is unknown, and charge 0 wasn't started from it. A formation energy has the Fermi level at the conduction edge, counts O from ½O₂ and H from ½H₂ at rest, and has Kumagai and Oba's correction for a charge's images. A level (q/q′) is the Fermi level at which those charges tie. Levels are counted from the same method's conduction edge in the perfect cell, with its atoms at rest, so a negative one is in the gap and a positive one in the band. A site that has no such form, as one that traps nothing, has no value. Two sites of a cell that give the same values, as where they lead to one form, count once. The methods share their sites, so they can agree on a difference that is only the sites' scatter, and the margin is only about one standard error of a difference. From each method's conduction edge, 29 levels lay on average 0.57 eV higher in r²SCAN than in the RPA with G₀W₀'s edge, and 0.40 higher in HSE06 (19 and 14% of G₀W₀'s gap). DD-PBE0's and HISS's differed from the RPA's by 2 and 5% of it (root mean squares), though their gaps are 17% wider. In a larger sample r²SCAN's offset from the RPA was about 60% greater in Ga₂O₃ than in In-rich films, and HSE06's 35% (from seven and eight levels), so both probably understate a fall in levels with Ga. Shallow forms may ionise in a larger cell, and are commonest in films with little Ga. We found no measured thermodynamic level or formation energy of this defect in an amorphous film, so those and their trends with composition are unchecked. r²SCAN and HSE06 make H a shallow donor in crystalline ZnO, In₂O₃ and β-Ga₂O₃, as H or muonium is observed to be, while DD-PBE0 and HISS put its (+1/−1) level 0.3 eV under β-Ga₂O₃'s conduction edge. In dense amorphous InGaZnO₄ each method makes the lowest H⁺ stabler than the lowest H⁻ up to the conduction edge, in all eight cells, and in HSE06 no neutral atom was stable at any of 58 sites, as measured carriers and muons imply. A hydroxyl beside two trapped electrons, which was searched after that check, is stabler than the cell's lowest H⁺ at the edge in one of them in DD-PBE0 and HISS, and in none in r²SCAN or HSE06. With no bar set, H⁻'s filled level there (at the 50 or so sites where it stood out from the valence band) was on average 27% shallower in HSE06 than a measured state that grows with H but may be OH's, and 3 to 6% deeper in HISS and DD-PBE0. Five of hydrogen's harmonic wavenumbers in crystalline ZnO and In₂O₃ were 5.3% from measured ones in r²SCAN (root mean square, with the stretches' anharmonicity taken out), which just misses our bar of 5%. HSE06's gap of amorphous InGaZnO₄ is 21% under measured ones, and DD-PBE0's and HISS's are 8 to 9% over."], "members": [{"member": "In:Ga:Zn = 1:0:1, cooled at 10 K/ps", "note": "Over 27 of 28 sites, with a standard error of about 0.07. At 1 of those 27 sites it rests on a form that is shallow in r²SCAN, with a filled level over the conduction edge or within 0.3 eV of it, and half or more of such forms ionised in a larger cell.", "r²SCAN": 1.44, "HSE06": 1.34, "DD-PBE0": 1.03, "HISS": 0.98, "HSE06, relaxed": 1.29}, {"member": "In:Ga:Zn = 2:1:2, cooled at 10 K/ps", "note": "Over 27 of 28 sites, with a standard error of about 0.06.", "r²SCAN": 1.3, "HSE06": 1.16, "DD-PBE0": 0.79, "HISS": 0.79, "HSE06, relaxed": 1.13}, {"member": "In:Ga:Zn = 1:1:1, cooled at 10 K/ps", "note": "Over 60 of 64 sites, with a standard error of about 0.04.", "r²SCAN": 1.22, "HSE06": 1.08, "DD-PBE0": 0.67, "HISS": 0.73, "HSE06, relaxed": 1.05}, {"member": "In:Ga:Zn = 1:2:1, cooled at 10 K/ps", "note": "Over 31 of 32 sites, with a standard error of about 0.07.", "r²SCAN": 0.99, "HSE06": 0.84, "DD-PBE0": 0.38, "HISS": 0.47, "HSE06, relaxed": 0.8}, {"member": "In:Ga:Zn = 1:4:1, cooled at 10 K/ps", "note": "Over 32 of 32 sites, with a standard error of about 0.07.", "r²SCAN": 1.01, "HSE06": 0.85, "DD-PBE0": 0.36, "HISS": 0.48, "HSE06, relaxed": 0.82}], "agreement": {"margin": 0.11, "all methods": {"on_each_member's_sign": {"agree": 5, "disagree": 0}, "on_each_pair's_order": {"agree": 8, "disagree": 0, "too_close_to_tell": 2}}, "HSE06 against r²SCAN": {"on_each_member's_sign": {"agree": 5, "disagree": 0}, "on_each_pair's_order": {"agree": 8, "disagree": 0, "too_close_to_tell": 2}, "mean_difference": -0.138, "mean_absolute_difference_as_percent_of_the_mean_size": 11.6, "mean_absolute_difference_in_changes_between_members_as_percent_of_their_mean_size": 10.9}, "DD-PBE0 against r²SCAN": {"on_each_member's_sign": {"agree": 5, "disagree": 0}, "on_each_pair's_order": {"agree": 8, "disagree": 0, "too_close_to_tell": 2}, "mean_difference": -0.546, "mean_absolute_difference_as_percent_of_the_mean_size": 45.8, "mean_absolute_difference_in_changes_between_members_as_percent_of_their_mean_size": 48.7}, "HISS against r²SCAN": {"on_each_member's_sign": {"agree": 5, "disagree": 0}, "on_each_pair's_order": {"agree": 8, "disagree": 0, "too_close_to_tell": 2}, "mean_difference": -0.502, "mean_absolute_difference_as_percent_of_the_mean_size": 42.1, "mean_absolute_difference_in_changes_between_members_as_percent_of_their_mean_size": 14.3}, "HSE06, relaxed against r²SCAN": {"on_each_member's_sign": {"agree": 5, "disagree": 0}, "on_each_pair's_order": {"agree": 8, "disagree": 0, "too_close_to_tell": 2}, "mean_difference": -0.174, "mean_absolute_difference_as_percent_of_the_mean_size": 14.6, "mean_absolute_difference_in_changes_between_members_as_percent_of_their_mean_size": 8.4}}}, {"quantity": "the mean over sites of the energy at charge −1 of the hydroxyl beside trapped electrons, over H⁻'s, in eV", "methods_and_checks": ["Plane-wave PAW DFT, in periodic amorphous cells of about 72 metal atoms that a learned potential quenched and r²SCAN relaxed. r²SCAN found the structures, and the hybrids are single points there. DD-PBE0 has 1/ε∞ of exact exchange, and HISS is a double range-separated hybrid. \"HSE06, relaxed\" is no single point, but has each structure converged again in HSE06. At each charge DFT relaxed starting structures about the site, and for a full shell that stayed there a learned potential proposed more. The lowest form at the site was taken, which needn't be the lowest in the cell. Where hops were searched, it then settled, step by step, into any lower minimum that it reaches with its electrons kept, either over less than 0.2 eV or, if that minimum is no hop away, by a way no higher than its lowest hop. Values are for the settled form unless they say otherwise. H was searched throughout one sphere, of radius 3.5 Å about an O, so its forms lie at different places. At +1 it's a hydroxyl. At −1 it was searched as H⁻ on metal, and separately as a hydroxyl beside two electrons that metals trap within 4.2 Å of the H, and a level takes the lower of those in each method unless it says otherwise. That second search mostly began by drawing two metals together as the O between them made way. It had no learned potential, hops or settling, so how fast its form arises is unknown, and charge 0 wasn't started from it. A formation energy has the Fermi level at the conduction edge, counts O from ½O₂ and H from ½H₂ at rest, and has Kumagai and Oba's correction for a charge's images. A level (q/q′) is the Fermi level at which those charges tie. Levels are counted from the same method's conduction edge in the perfect cell, with its atoms at rest, so a negative one is in the gap and a positive one in the band. A site that has no such form, as one that traps nothing, has no value. Two sites of a cell that give the same values, as where they lead to one form, count once. The methods share their sites, so they can agree on a difference that is only the sites' scatter, and the margin is only about one standard error of a difference. From each method's conduction edge, 29 levels lay on average 0.57 eV higher in r²SCAN than in the RPA with G₀W₀'s edge, and 0.40 higher in HSE06 (19 and 14% of G₀W₀'s gap). DD-PBE0's and HISS's differed from the RPA's by 2 and 5% of it (root mean squares), though their gaps are 17% wider. In a larger sample r²SCAN's offset from the RPA was about 60% greater in Ga₂O₃ than in In-rich films, and HSE06's 35% (from seven and eight levels), so both probably understate a fall in levels with Ga. Shallow forms may ionise in a larger cell, and are commonest in films with little Ga. We found no measured thermodynamic level or formation energy of this defect in an amorphous film, so those and their trends with composition are unchecked. r²SCAN and HSE06 make H a shallow donor in crystalline ZnO, In₂O₃ and β-Ga₂O₃, as H or muonium is observed to be, while DD-PBE0 and HISS put its (+1/−1) level 0.3 eV under β-Ga₂O₃'s conduction edge. In dense amorphous InGaZnO₄ each method makes the lowest H⁺ stabler than the lowest H⁻ up to the conduction edge, in all eight cells, and in HSE06 no neutral atom was stable at any of 58 sites, as measured carriers and muons imply. A hydroxyl beside two trapped electrons, which was searched after that check, is stabler than the cell's lowest H⁺ at the edge in one of them in DD-PBE0 and HISS, and in none in r²SCAN or HSE06. With no bar set, H⁻'s filled level there (at the 50 or so sites where it stood out from the valence band) was on average 27% shallower in HSE06 than a measured state that grows with H but may be OH's, and 3 to 6% deeper in HISS and DD-PBE0. Five of hydrogen's harmonic wavenumbers in crystalline ZnO and In₂O₃ were 5.3% from measured ones in r²SCAN (root mean square, with the stretches' anharmonicity taken out), which just misses our bar of 5%. HSE06's gap of amorphous InGaZnO₄ is 21% under measured ones, and DD-PBE0's and HISS's are 8 to 9% over."], "members": [{"member": "In:Ga:Zn = 1:0:1, cooled at 10 K/ps", "note": "Over 25 of 28 sites, with a standard error of about 0.11. At 17 of those 25 sites it rests on a form that is shallow in r²SCAN, with a filled level over the conduction edge or within 0.3 eV of it, and half or more of such forms ionised in a larger cell.", "r²SCAN": -0.46, "HSE06": -0.55, "DD-PBE0": -0.54, "HISS": -0.44, "HSE06, relaxed": -0.55}, {"member": "In:Ga:Zn = 2:1:2, cooled at 10 K/ps", "note": "Over 26 of 28 sites, with a standard error of about 0.07. At 14 of those 26 sites it rests on a form that is shallow in r²SCAN, with a filled level over the conduction edge or within 0.3 eV of it, and half or more of such forms ionised in a larger cell.", "r²SCAN": -0.47, "HSE06": -0.53, "DD-PBE0": -0.5, "HISS": -0.37, "HSE06, relaxed": -0.54}, {"member": "In:Ga:Zn = 1:1:1, cooled at 10 K/ps", "note": "Over 57 of 64 sites, with a standard error of about 0.06. At 23 of those 57 sites it rests on a form that is shallow in r²SCAN, with a filled level over the conduction edge or within 0.3 eV of it, and half or more of such forms ionised in a larger cell.", "r²SCAN": -0.36, "HSE06": -0.43, "DD-PBE0": -0.4, "HISS": -0.29, "HSE06, relaxed": -0.44}, {"member": "In:Ga:Zn = 1:2:1, cooled at 10 K/ps", "note": "Over 32 of 32 sites, with a standard error of about 0.06. At 11 of those 32 sites it rests on a form that is shallow in r²SCAN, with a filled level over the conduction edge or within 0.3 eV of it, and half or more of such forms ionised in a larger cell.", "r²SCAN": -0.27, "HSE06": -0.32, "DD-PBE0": -0.28, "HISS": -0.17, "HSE06, relaxed": -0.32}, {"member": "In:Ga:Zn = 1:4:1, cooled at 10 K/ps", "note": "Over 31 of 32 sites, with a standard error of about 0.10. At 5 of those 31 sites it rests on a form that is shallow in r²SCAN, with a filled level over the conduction edge or within 0.3 eV of it, and half or more of such forms ionised in a larger cell.", "r²SCAN": -0.3, "HSE06": -0.39, "DD-PBE0": -0.36, "HISS": -0.26, "HSE06, relaxed": -0.39}], "agreement": {"margin": 0.16, "all methods": {"on_each_member's_sign": {"agree": 5, "disagree": 0}, "on_each_pair's_order": {"agree": 2, "disagree": 0, "too_close_to_tell": 8}}, "HSE06 against r²SCAN": {"on_each_member's_sign": {"agree": 5, "disagree": 0}, "on_each_pair's_order": {"agree": 2, "disagree": 0, "too_close_to_tell": 8}, "mean_difference": -0.072, "mean_absolute_difference_as_percent_of_the_mean_size": 19.4, "mean_absolute_difference_in_changes_between_members_as_percent_of_their_mean_size": null}, "DD-PBE0 against r²SCAN": {"on_each_member's_sign": {"agree": 5, "disagree": 0}, "on_each_pair's_order": {"agree": 2, "disagree": 0, "too_close_to_tell": 8}, "mean_difference": -0.044, "mean_absolute_difference_as_percent_of_the_mean_size": 11.8, "mean_absolute_difference_in_changes_between_members_as_percent_of_their_mean_size": null}, "HISS against r²SCAN": {"on_each_member's_sign": {"agree": 5, "disagree": 0}, "on_each_pair's_order": {"agree": 2, "disagree": 0, "too_close_to_tell": 8}, "mean_difference": 0.066, "mean_absolute_difference_as_percent_of_the_mean_size": 17.7, "mean_absolute_difference_in_changes_between_members_as_percent_of_their_mean_size": null}, "HSE06, relaxed against r²SCAN": {"on_each_member's_sign": {"agree": 5, "disagree": 0}, "on_each_pair's_order": {"agree": 2, "disagree": 0, "too_close_to_tell": 8}, "mean_difference": -0.076, "mean_absolute_difference_as_percent_of_the_mean_size": 20.4, "mean_absolute_difference_in_changes_between_members_as_percent_of_their_mean_size": null}}}, {"quantity": "the mean over sites of the barrier of the lowest hop found at charge +1 (the proton moves to another O), in eV", "methods_and_checks": ["Plane-wave PAW DFT, in periodic amorphous cells of about 72 metal atoms that a learned potential quenched and r²SCAN relaxed. r²SCAN found the structures, and the hybrids are single points there. DD-PBE0 has 1/ε∞ of exact exchange, and HISS is a double range-separated hybrid. \"HSE06, relaxed\" is no single point, but has each structure converged again in HSE06. At each charge DFT relaxed starting structures about the site, and for a full shell that stayed there a learned potential proposed more. The lowest form at the site was taken, which needn't be the lowest in the cell. Where hops were searched, it then settled, step by step, into any lower minimum that it reaches with its electrons kept, either over less than 0.2 eV or, if that minimum is no hop away, by a way no higher than its lowest hop. Values are for the settled form unless they say otherwise. H was searched throughout one sphere, of radius 3.5 Å about an O, so its forms lie at different places. At +1 it's a hydroxyl. At −1 it was searched as H⁻ on metal, and separately as a hydroxyl beside two electrons that metals trap within 4.2 Å of the H, and a level takes the lower of those in each method unless it says otherwise. That second search mostly began by drawing two metals together as the O between them made way. It had no learned potential, hops or settling, so how fast its form arises is unknown, and charge 0 wasn't started from it. A hop moves an O or H by over 1.5 Å to another site, or changes what an H is bonded to. It keeps any trapped electrons at every minimum and saddle on its way, and in r²SCAN has a barrier back of at least 0.15 eV. Its barrier is r²SCAN's highest saddle over the start, with no zero-point energy or correction for images. Where it has several, those within 0.1 eV of that one were tested too, and some lower ones, as where its prefactor is large. Its rate adds the waiting time over any of them that lengthens the wait by a quarter or more in some method. An untested one may still be the slowest. A rate is along that one way, and counts no time in any minimum but the start. A hop's end may fall further. A single hop may be undone, so these aren't the activation energies of diffusion. A hop is a site's lowest of its sort in r²SCAN, even where the defect would sooner ionise. A site has no value where none of that sort was converged, and may have none where its search suggests a lower one, so those that have one needn't be typical. Nor has it one in a method in which the hop is shallow, with a filled level at its start or a counted saddle over the conduction edge or within 0.3 eV of it. Two sites of a cell that give the same values, as where they lead to one form, count once. The methods share their sites, so they can agree on a difference that is only the sites' scatter, and the margin is only about one standard error of a difference. Against the RPA at the same structures, 36 barriers of defects with H were on average 12% lower in r²SCAN, and 7 to 8% in HSE06 and DD-PBE0, while HISS's scattered by 12%. For 24 of bare vacancies, the root mean square difference was 5% in HSE06 and DD-PBE0, 10% in r²SCAN and 14% in HISS. Converged again in cells eight times as large, in r²SCAN at the lower cutoff, 61 barriers moved by 0.10 eV (root mean square; 12% of their mean), and most where the defect rearranges the film widely. Nine more had saddles whose filled level lay over r²SCAN's conduction edge or within 0.3 eV of it, and at least four of those ionised. Even with their electrons kept at the defect, the nine fell by 25% on average (17% in HSE06 at those structures), and two by over 75%. We found no measurement of single hops in a film, or of H⁻'s, so only H⁺'s long-range diffusion was tested. For H⁺ in crystalline In₂O₃, HSE06's diffusivity at 450 °C was 6 times the measured one, within our bar of 30 times, but its activation energy was 44% (0.21 eV) too high, which misses our bar of 25%. In amorphous InGaZnO₄, HSE06's diffusivity (a geometric mean of eight cells) was off from four measured ones by a factor of 12 (from the logarithms' root mean square), within the bar of 30, being about 12 times too low at 100 °C and 19 times too high at 400. Its activation energy was 54% (0.44 eV) over the slope through those four, which misses the bar of 25%, and the other methods' were 46 to 68% over. The search was widened after the first comparison, in which HSE06 had a factor of 14 and 61%. The four are from one study, by way of a later paper's figure, of films rich in H whose ratio we took to be 1:1:1, and don't lie on one line: deuterium's slope up to 200 °C is 0.89 eV, and H's from 300 °C is 1.29. In crystalline ZnO, where we set no bar as measured slopes disagree, HSE06's diffusivity at 300 °C was about 85 times two measured ones, which traps may lower. Models of films' anneals and transistors' drift that were built on like calculations have missed their tests against measurements."], "members": [{"member": "In:Ga:Zn = 1:0:1, cooled at 10 K/ps", "note": "Over 27 of 28 sites, with a standard error of about 0.05.", "r²SCAN": 0.64, "HSE06": 0.64, "DD-PBE0": 0.65, "HISS": 0.69, "HSE06, relaxed": 0.64}, {"member": "In:Ga:Zn = 2:1:2, cooled at 10 K/ps", "note": "Over 22 of 28 sites, with a standard error of about 0.05.", "r²SCAN": 0.69, "HSE06": 0.76, "DD-PBE0": 0.77, "HISS": 0.87, "HSE06, relaxed": 0.76}, {"member": "In:Ga:Zn = 1:1:1, cooled at 10 K/ps", "note": "Over 54 of 64 sites, with a standard error of about 0.03.", "r²SCAN": 0.62, "HSE06": 0.65, "DD-PBE0": 0.67, "HISS": 0.73, "HSE06, relaxed": 0.65}, {"member": "In:Ga:Zn = 1:2:1, cooled at 10 K/ps", "note": "Over 29 of 32 sites, with a standard error of about 0.05.", "r²SCAN": 0.72, "HSE06": 0.74, "DD-PBE0": 0.75, "HISS": 0.8, "HSE06, relaxed": 0.74}, {"member": "In:Ga:Zn = 1:4:1, cooled at 10 K/ps", "note": "Over 30 of 32 sites, with a standard error of about 0.05.", "r²SCAN": 0.64, "HSE06": 0.67, "DD-PBE0": 0.69, "HISS": 0.74, "HSE06, relaxed": 0.67}], "agreement": {"margin": 0.07, "all methods": {"on_each_member's_sign": {"agree": 5, "disagree": 0}, "on_each_pair's_order": {"agree": 1, "disagree": 0, "too_close_to_tell": 9}}, "HSE06 against r²SCAN": {"on_each_member's_sign": {"agree": 5, "disagree": 0}, "on_each_pair's_order": {"agree": 2, "disagree": 0, "too_close_to_tell": 8}, "mean_difference": 0.03, "mean_absolute_difference_as_percent_of_the_mean_size": 4.5, "mean_absolute_difference_in_changes_between_members_as_percent_of_their_mean_size": null}, "DD-PBE0 against r²SCAN": {"on_each_member's_sign": {"agree": 5, "disagree": 0}, "on_each_pair's_order": {"agree": 2, "disagree": 0, "too_close_to_tell": 8}, "mean_difference": 0.044, "mean_absolute_difference_as_percent_of_the_mean_size": 6.6, "mean_absolute_difference_in_changes_between_members_as_percent_of_their_mean_size": null}, "HISS against r²SCAN": {"on_each_member's_sign": {"agree": 5, "disagree": 0}, "on_each_pair's_order": {"agree": 1, "disagree": 0, "too_close_to_tell": 9}, "mean_difference": 0.104, "mean_absolute_difference_as_percent_of_the_mean_size": 15.7, "mean_absolute_difference_in_changes_between_members_as_percent_of_their_mean_size": null}, "HSE06, relaxed against r²SCAN": {"on_each_member's_sign": {"agree": 5, "disagree": 0}, "on_each_pair's_order": {"agree": 2, "disagree": 0, "too_close_to_tell": 8}, "mean_difference": 0.03, "mean_absolute_difference_as_percent_of_the_mean_size": 4.5, "mean_absolute_difference_in_changes_between_members_as_percent_of_their_mean_size": null}}}, {"quantity": "the mean over sites of log10 of the rate per second of the lowest hop found at charge +1 (the proton moves to another O), at 400 °C", "methods_and_checks": ["Plane-wave PAW DFT, in periodic amorphous cells of about 72 metal atoms that a learned potential quenched and r²SCAN relaxed. r²SCAN found the structures, and the hybrids are single points there. DD-PBE0 has 1/ε∞ of exact exchange, and HISS is a double range-separated hybrid. \"HSE06, relaxed\" is no single point, but has each structure converged again in HSE06. At each charge DFT relaxed starting structures about the site, and for a full shell that stayed there a learned potential proposed more. The lowest form at the site was taken, which needn't be the lowest in the cell. Where hops were searched, it then settled, step by step, into any lower minimum that it reaches with its electrons kept, either over less than 0.2 eV or, if that minimum is no hop away, by a way no higher than its lowest hop. Values are for the settled form unless they say otherwise. H was searched throughout one sphere, of radius 3.5 Å about an O, so its forms lie at different places. At +1 it's a hydroxyl. At −1 it was searched as H⁻ on metal, and separately as a hydroxyl beside two electrons that metals trap within 4.2 Å of the H, and a level takes the lower of those in each method unless it says otherwise. That second search mostly began by drawing two metals together as the O between them made way. It had no learned potential, hops or settling, so how fast its form arises is unknown, and charge 0 wasn't started from it. A hop moves an O or H by over 1.5 Å to another site, or changes what an H is bonded to. It keeps any trapped electrons at every minimum and saddle on its way, and in r²SCAN has a barrier back of at least 0.15 eV. Its barrier is r²SCAN's highest saddle over the start, with no zero-point energy or correction for images. Where it has several, those within 0.1 eV of that one were tested too, and some lower ones, as where its prefactor is large. Its rate adds the waiting time over any of them that lengthens the wait by a quarter or more in some method. An untested one may still be the slowest. A rate is along that one way, and counts no time in any minimum but the start. A hop's end may fall further. A single hop may be undone, so these aren't the activation energies of diffusion. A hop is a site's lowest of its sort in r²SCAN, even where the defect would sooner ionise. A site has no value where none of that sort was converged, and may have none where its search suggests a lower one, so those that have one needn't be typical. Nor has it one in a method in which the hop is shallow, with a filled level at its start or a counted saddle over the conduction edge or within 0.3 eV of it. Rates are from harmonic transition-state theory with quantum modes and no thermal expansion, times Skodje and Truhlar's tunnelling factor for a parabolic barrier. A prefactor is one saddle's rate divided by exp(−barrier/kT), so it includes the zero-point energy, which the barrier leaves out. Every method's rate has r²SCAN's prefactor, in which any other mode within 15 cm⁻¹ of zero counts as 15. Two sites of a cell that give the same values, as where they lead to one form, count once. The methods share their sites, so they can agree on a difference that is only the sites' scatter, and the margin is only about one standard error of a difference. Against the RPA at the same structures, 36 barriers of defects with H were on average 12% lower in r²SCAN, and 7 to 8% in HSE06 and DD-PBE0, while HISS's scattered by 12%. For 24 of bare vacancies, the root mean square difference was 5% in HSE06 and DD-PBE0, 10% in r²SCAN and 14% in HISS. Converged again in cells eight times as large, in r²SCAN at the lower cutoff, 61 barriers moved by 0.10 eV (root mean square; 12% of their mean), and most where the defect rearranges the film widely. Nine more had saddles whose filled level lay over r²SCAN's conduction edge or within 0.3 eV of it, and at least four of those ionised. Even with their electrons kept at the defect, the nine fell by 25% on average (17% in HSE06 at those structures), and two by over 75%. We found no measurement of single hops in a film, or of H⁻'s, so only H⁺'s long-range diffusion was tested. For H⁺ in crystalline In₂O₃, HSE06's diffusivity at 450 °C was 6 times the measured one, within our bar of 30 times, but its activation energy was 44% (0.21 eV) too high, which misses our bar of 25%. In amorphous InGaZnO₄, HSE06's diffusivity (a geometric mean of eight cells) was off from four measured ones by a factor of 12 (from the logarithms' root mean square), within the bar of 30, being about 12 times too low at 100 °C and 19 times too high at 400. Its activation energy was 54% (0.44 eV) over the slope through those four, which misses the bar of 25%, and the other methods' were 46 to 68% over. The search was widened after the first comparison, in which HSE06 had a factor of 14 and 61%. The four are from one study, by way of a later paper's figure, of films rich in H whose ratio we took to be 1:1:1, and don't lie on one line: deuterium's slope up to 200 °C is 0.89 eV, and H's from 300 °C is 1.29. In crystalline ZnO, where we set no bar as measured slopes disagree, HSE06's diffusivity at 300 °C was about 85 times two measured ones, which traps may lower. Models of films' anneals and transistors' drift that were built on like calculations have missed their tests against measurements."], "members": [{"member": "In:Ga:Zn = 1:0:1, cooled at 10 K/ps", "note": "Over 26 of 28 sites, with a standard error of about 0.33. At 1 of the 28 sites the hop is too fast for the theory in some method, and the mean takes its formula's rate all the same, up to kT/h.", "r²SCAN": 8.8, "HSE06": 8.7, "DD-PBE0": 8.7, "HISS": 8.3, "HSE06, relaxed": 8.7}, {"member": "In:Ga:Zn = 2:1:2, cooled at 10 K/ps", "note": "Over 22 of 28 sites, with a standard error of about 0.43. At 1 of the 28 sites the hop is too fast for the theory in some method, and the mean takes its formula's rate all the same, up to kT/h.", "r²SCAN": 8.5, "HSE06": 8.0, "DD-PBE0": 7.9, "HISS": 7.2, "HSE06, relaxed": 8.0}, {"member": "In:Ga:Zn = 1:1:1, cooled at 10 K/ps", "note": "Over 54 of 64 sites, with a standard error of about 0.24. At 1 of the 64 sites the hop is too fast for the theory in some method, and the mean takes its formula's rate all the same, up to kT/h.", "r²SCAN": 8.8, "HSE06": 8.6, "DD-PBE0": 8.5, "HISS": 8.0, "HSE06, relaxed": 8.6}, {"member": "In:Ga:Zn = 1:2:1, cooled at 10 K/ps", "note": "Over 29 of 32 sites, with a standard error of about 0.35. At 1 of the 32 sites the hop is too fast for the theory in some method, and the mean takes its formula's rate all the same, up to kT/h.", "r²SCAN": 8.1, "HSE06": 8.0, "DD-PBE0": 7.9, "HISS": 7.6, "HSE06, relaxed": 8.0}, {"member": "In:Ga:Zn = 1:4:1, cooled at 10 K/ps", "note": "Over 30 of 32 sites, with a standard error of about 0.38.", "r²SCAN": 8.6, "HSE06": 8.4, "DD-PBE0": 8.3, "HISS": 7.9, "HSE06, relaxed": 8.4}], "agreement": {"margin": 0.6, "all methods": {"on_each_member's_sign": {"agree": 5, "disagree": 0}, "on_each_pair's_order": {"agree": 1, "disagree": 0, "too_close_to_tell": 9}}, "HSE06 against r²SCAN": {"on_each_member's_sign": {"agree": 5, "disagree": 0}, "on_each_pair's_order": {"agree": 1, "disagree": 0, "too_close_to_tell": 9}, "mean_difference": -0.22, "mean_absolute_difference_as_percent_of_the_mean_size": 2.6, "mean_absolute_difference_in_changes_between_members_as_percent_of_their_mean_size": null}, "DD-PBE0 against r²SCAN": {"on_each_member's_sign": {"agree": 5, "disagree": 0}, "on_each_pair's_order": {"agree": 1, "disagree": 0, "too_close_to_tell": 9}, "mean_difference": -0.3, "mean_absolute_difference_as_percent_of_the_mean_size": 3.5, "mean_absolute_difference_in_changes_between_members_as_percent_of_their_mean_size": null}, "HISS against r²SCAN": {"on_each_member's_sign": {"agree": 5, "disagree": 0}, "on_each_pair's_order": {"agree": 1, "disagree": 0, "too_close_to_tell": 9}, "mean_difference": -0.76, "mean_absolute_difference_as_percent_of_the_mean_size": 8.9, "mean_absolute_difference_in_changes_between_members_as_percent_of_their_mean_size": null}, "HSE06, relaxed against r²SCAN": {"on_each_member's_sign": {"agree": 5, "disagree": 0}, "on_each_pair's_order": {"agree": 1, "disagree": 0, "too_close_to_tell": 9}, "mean_difference": -0.22, "mean_absolute_difference_as_percent_of_the_mean_size": 2.6, "mean_absolute_difference_in_changes_between_members_as_percent_of_their_mean_size": null}}}, {"quantity": "the mean over sites of the barrier of the lowest hop found at charge −1 (H moves among the metals), in eV", "methods_and_checks": ["Plane-wave PAW DFT, in periodic amorphous cells of about 72 metal atoms that a learned potential quenched and r²SCAN relaxed. r²SCAN found the structures, and the hybrids are single points there. DD-PBE0 has 1/ε∞ of exact exchange, and HISS is a double range-separated hybrid. \"HSE06, relaxed\" is no single point, but has each structure converged again in HSE06. At each charge DFT relaxed starting structures about the site, and for a full shell that stayed there a learned potential proposed more. The lowest form at the site was taken, which needn't be the lowest in the cell. Where hops were searched, it then settled, step by step, into any lower minimum that it reaches with its electrons kept, either over less than 0.2 eV or, if that minimum is no hop away, by a way no higher than its lowest hop. Values are for the settled form unless they say otherwise. H was searched throughout one sphere, of radius 3.5 Å about an O, so its forms lie at different places. At +1 it's a hydroxyl. At −1 it was searched as H⁻ on metal, and separately as a hydroxyl beside two electrons that metals trap within 4.2 Å of the H, and a level takes the lower of those in each method unless it says otherwise. That second search mostly began by drawing two metals together as the O between them made way. It had no learned potential, hops or settling, so how fast its form arises is unknown, and charge 0 wasn't started from it. A hop moves an O or H by over 1.5 Å to another site, or changes what an H is bonded to. It keeps any trapped electrons at every minimum and saddle on its way, and in r²SCAN has a barrier back of at least 0.15 eV. Its barrier is r²SCAN's highest saddle over the start, with no zero-point energy or correction for images. Where it has several, those within 0.1 eV of that one were tested too, and some lower ones, as where its prefactor is large. Its rate adds the waiting time over any of them that lengthens the wait by a quarter or more in some method. An untested one may still be the slowest. A rate is along that one way, and counts no time in any minimum but the start. A hop's end may fall further. A single hop may be undone, so these aren't the activation energies of diffusion. A hop is a site's lowest of its sort in r²SCAN, even where the defect would sooner ionise. A site has no value where none of that sort was converged, and may have none where its search suggests a lower one, so those that have one needn't be typical. Nor has it one in a method in which the hop is shallow, with a filled level at its start or a counted saddle over the conduction edge or within 0.3 eV of it. Two sites of a cell that give the same values, as where they lead to one form, count once. The methods share their sites, so they can agree on a difference that is only the sites' scatter, and the margin is only about one standard error of a difference. Against the RPA at the same structures, 36 barriers of defects with H were on average 12% lower in r²SCAN, and 7 to 8% in HSE06 and DD-PBE0, while HISS's scattered by 12%. For 24 of bare vacancies, the root mean square difference was 5% in HSE06 and DD-PBE0, 10% in r²SCAN and 14% in HISS. Converged again in cells eight times as large, in r²SCAN at the lower cutoff, 61 barriers moved by 0.10 eV (root mean square; 12% of their mean), and most where the defect rearranges the film widely. Nine more had saddles whose filled level lay over r²SCAN's conduction edge or within 0.3 eV of it, and at least four of those ionised. Even with their electrons kept at the defect, the nine fell by 25% on average (17% in HSE06 at those structures), and two by over 75%. We found no measurement of single hops in a film, or of H⁻'s, so only H⁺'s long-range diffusion was tested. For H⁺ in crystalline In₂O₃, HSE06's diffusivity at 450 °C was 6 times the measured one, within our bar of 30 times, but its activation energy was 44% (0.21 eV) too high, which misses our bar of 25%. In amorphous InGaZnO₄, HSE06's diffusivity (a geometric mean of eight cells) was off from four measured ones by a factor of 12 (from the logarithms' root mean square), within the bar of 30, being about 12 times too low at 100 °C and 19 times too high at 400. Its activation energy was 54% (0.44 eV) over the slope through those four, which misses the bar of 25%, and the other methods' were 46 to 68% over. The search was widened after the first comparison, in which HSE06 had a factor of 14 and 61%. The four are from one study, by way of a later paper's figure, of films rich in H whose ratio we took to be 1:1:1, and don't lie on one line: deuterium's slope up to 200 °C is 0.89 eV, and H's from 300 °C is 1.29. In crystalline ZnO, where we set no bar as measured slopes disagree, HSE06's diffusivity at 300 °C was about 85 times two measured ones, which traps may lower. Models of films' anneals and transistors' drift that were built on like calculations have missed their tests against measurements."], "members": [{"member": "In:Ga:Zn = 1:0:1, cooled at 10 K/ps", "note": "Over 25 of 28 sites, with a standard error of about 0.08. In r²SCAN the defect would probably ionise first at 8 of them, and the hop is shallow at 9 of them, where a larger cell would probably lower its barrier.", "HSE06": 0.81, "DD-PBE0": 0.82, "HISS": 0.87, "HSE06, relaxed": 0.82}, {"member": "In:Ga:Zn = 2:1:2, cooled at 10 K/ps", "note": "Over 20 of 28 sites, with a standard error of about 0.07. In r²SCAN the defect would probably ionise first at 9 of them.", "r²SCAN": 0.81, "HSE06": 0.83, "DD-PBE0": 0.84, "HISS": 0.89, "HSE06, relaxed": 0.83}, {"member": "In:Ga:Zn = 1:1:1, cooled at 10 K/ps", "note": "Over 51 of 64 sites, with a standard error of about 0.05. In r²SCAN the defect would probably ionise first at 7 of them.", "r²SCAN": 0.78, "HSE06": 0.8, "DD-PBE0": 0.81, "HISS": 0.86, "HSE06, relaxed": 0.8}, {"member": "In:Ga:Zn = 1:2:1, cooled at 10 K/ps", "note": "Over 27 of 32 sites, with a standard error of about 0.09. In r²SCAN the defect would probably ionise first at 2 of them.", "r²SCAN": 0.84, "HSE06": 0.86, "DD-PBE0": 0.88, "HISS": 0.94, "HSE06, relaxed": 0.86}, {"member": "In:Ga:Zn = 1:4:1, cooled at 10 K/ps", "note": "Over 30 of 32 sites, with a standard error of about 0.07. In r²SCAN the defect would probably ionise first at 3 of them.", "r²SCAN": 0.9, "HSE06": 0.91, "DD-PBE0": 0.93, "HISS": 1.0, "HSE06, relaxed": 0.91}], "agreement": {"margin": 0.12, "all methods": {"on_each_member's_sign": {"agree": 5, "disagree": 0}, "on_each_pair's_order": {"agree": 0, "disagree": 0, "too_close_to_tell": 10}}, "DD-PBE0 against HSE06": {"on_each_member's_sign": {"agree": 5, "disagree": 0}, "on_each_pair's_order": {"agree": 0, "disagree": 0, "too_close_to_tell": 10}, "mean_difference": 0.014, "mean_absolute_difference_as_percent_of_the_mean_size": 1.7, "mean_absolute_difference_in_changes_between_members_as_percent_of_their_mean_size": null}, "HISS against HSE06": {"on_each_member's_sign": {"agree": 5, "disagree": 0}, "on_each_pair's_order": {"agree": 0, "disagree": 0, "too_close_to_tell": 10}, "mean_difference": 0.07, "mean_absolute_difference_as_percent_of_the_mean_size": 8.3, "mean_absolute_difference_in_changes_between_members_as_percent_of_their_mean_size": null}, "HSE06, relaxed against HSE06": {"on_each_member's_sign": {"agree": 5, "disagree": 0}, "on_each_pair's_order": {"agree": 0, "disagree": 0, "too_close_to_tell": 10}, "mean_difference": 0.002, "mean_absolute_difference_as_percent_of_the_mean_size": 0.2, "mean_absolute_difference_in_changes_between_members_as_percent_of_their_mean_size": null}, "r²SCAN against HSE06": {"on_each_member's_sign": {"agree": 4, "disagree": 0}, "on_each_pair's_order": {"agree": 0, "disagree": 0, "too_close_to_tell": 6}, "mean_difference": -0.0175, "mean_absolute_difference_as_percent_of_the_mean_size": 2.1, "mean_absolute_difference_in_changes_between_members_as_percent_of_their_mean_size": null}}}, {"quantity": "the mean over sites of log10 of the rate per second of the lowest hop found at charge −1 (H moves among the metals), at 400 °C", "methods_and_checks": ["Plane-wave PAW DFT, in periodic amorphous cells of about 72 metal atoms that a learned potential quenched and r²SCAN relaxed. r²SCAN found the structures, and the hybrids are single points there. DD-PBE0 has 1/ε∞ of exact exchange, and HISS is a double range-separated hybrid. \"HSE06, relaxed\" is no single point, but has each structure converged again in HSE06. At each charge DFT relaxed starting structures about the site, and for a full shell that stayed there a learned potential proposed more. The lowest form at the site was taken, which needn't be the lowest in the cell. Where hops were searched, it then settled, step by step, into any lower minimum that it reaches with its electrons kept, either over less than 0.2 eV or, if that minimum is no hop away, by a way no higher than its lowest hop. Values are for the settled form unless they say otherwise. H was searched throughout one sphere, of radius 3.5 Å about an O, so its forms lie at different places. At +1 it's a hydroxyl. At −1 it was searched as H⁻ on metal, and separately as a hydroxyl beside two electrons that metals trap within 4.2 Å of the H, and a level takes the lower of those in each method unless it says otherwise. That second search mostly began by drawing two metals together as the O between them made way. It had no learned potential, hops or settling, so how fast its form arises is unknown, and charge 0 wasn't started from it. A hop moves an O or H by over 1.5 Å to another site, or changes what an H is bonded to. It keeps any trapped electrons at every minimum and saddle on its way, and in r²SCAN has a barrier back of at least 0.15 eV. Its barrier is r²SCAN's highest saddle over the start, with no zero-point energy or correction for images. Where it has several, those within 0.1 eV of that one were tested too, and some lower ones, as where its prefactor is large. Its rate adds the waiting time over any of them that lengthens the wait by a quarter or more in some method. An untested one may still be the slowest. A rate is along that one way, and counts no time in any minimum but the start. A hop's end may fall further. A single hop may be undone, so these aren't the activation energies of diffusion. A hop is a site's lowest of its sort in r²SCAN, even where the defect would sooner ionise. A site has no value where none of that sort was converged, and may have none where its search suggests a lower one, so those that have one needn't be typical. Nor has it one in a method in which the hop is shallow, with a filled level at its start or a counted saddle over the conduction edge or within 0.3 eV of it. Rates are from harmonic transition-state theory with quantum modes and no thermal expansion, times Skodje and Truhlar's tunnelling factor for a parabolic barrier. A prefactor is one saddle's rate divided by exp(−barrier/kT), so it includes the zero-point energy, which the barrier leaves out. Every method's rate has r²SCAN's prefactor, in which any other mode within 15 cm⁻¹ of zero counts as 15. Two sites of a cell that give the same values, as where they lead to one form, count once. The methods share their sites, so they can agree on a difference that is only the sites' scatter, and the margin is only about one standard error of a difference. Against the RPA at the same structures, 36 barriers of defects with H were on average 12% lower in r²SCAN, and 7 to 8% in HSE06 and DD-PBE0, while HISS's scattered by 12%. For 24 of bare vacancies, the root mean square difference was 5% in HSE06 and DD-PBE0, 10% in r²SCAN and 14% in HISS. Converged again in cells eight times as large, in r²SCAN at the lower cutoff, 61 barriers moved by 0.10 eV (root mean square; 12% of their mean), and most where the defect rearranges the film widely. Nine more had saddles whose filled level lay over r²SCAN's conduction edge or within 0.3 eV of it, and at least four of those ionised. Even with their electrons kept at the defect, the nine fell by 25% on average (17% in HSE06 at those structures), and two by over 75%. We found no measurement of single hops in a film, or of H⁻'s, so only H⁺'s long-range diffusion was tested. For H⁺ in crystalline In₂O₃, HSE06's diffusivity at 450 °C was 6 times the measured one, within our bar of 30 times, but its activation energy was 44% (0.21 eV) too high, which misses our bar of 25%. In amorphous InGaZnO₄, HSE06's diffusivity (a geometric mean of eight cells) was off from four measured ones by a factor of 12 (from the logarithms' root mean square), within the bar of 30, being about 12 times too low at 100 °C and 19 times too high at 400. Its activation energy was 54% (0.44 eV) over the slope through those four, which misses the bar of 25%, and the other methods' were 46 to 68% over. The search was widened after the first comparison, in which HSE06 had a factor of 14 and 61%. The four are from one study, by way of a later paper's figure, of films rich in H whose ratio we took to be 1:1:1, and don't lie on one line: deuterium's slope up to 200 °C is 0.89 eV, and H's from 300 °C is 1.29. In crystalline ZnO, where we set no bar as measured slopes disagree, HSE06's diffusivity at 300 °C was about 85 times two measured ones, which traps may lower. Models of films' anneals and transistors' drift that were built on like calculations have missed their tests against measurements."], "members": [{"member": "In:Ga:Zn = 1:0:1, cooled at 10 K/ps", "note": "Over 24 of 28 sites, with a standard error of about 0.47. In r²SCAN the defect would probably ionise first at 8 of them, and the hop is shallow at 8 of them, where a larger cell would probably lower its barrier. At 2 of the 28 sites the hop is too fast for the theory in some method, and the mean takes its formula's rate all the same, up to kT/h.", "HSE06": 7.2, "DD-PBE0": 7.1, "HISS": 6.8, "HSE06, relaxed": 7.1}, {"member": "In:Ga:Zn = 2:1:2, cooled at 10 K/ps", "note": "Over 20 of 28 sites, with a standard error of about 0.52. In r²SCAN the defect would probably ionise first at 9 of them.", "r²SCAN": 7.3, "HSE06": 7.1, "DD-PBE0": 7.1, "HISS": 6.7, "HSE06, relaxed": 7.1}, {"member": "In:Ga:Zn = 1:1:1, cooled at 10 K/ps", "note": "Over 51 of 64 sites, with a standard error of about 0.33. In r²SCAN the defect would probably ionise first at 7 of them.", "r²SCAN": 7.4, "HSE06": 7.2, "DD-PBE0": 7.2, "HISS": 6.7, "HSE06, relaxed": 7.2}, {"member": "In:Ga:Zn = 1:2:1, cooled at 10 K/ps", "note": "Over 28 of 32 sites, with a standard error of about 0.60. In r²SCAN the defect would probably ionise first at 2 of them.", "r²SCAN": 6.9, "HSE06": 6.8, "DD-PBE0": 6.6, "HISS": 6.2, "HSE06, relaxed": 6.8}, {"member": "In:Ga:Zn = 1:4:1, cooled at 10 K/ps", "note": "Over 30 of 32 sites, with a standard error of about 0.56. In r²SCAN the defect would probably ionise first at 3 of them.", "r²SCAN": 6.2, "HSE06": 6.1, "DD-PBE0": 6.0, "HISS": 5.5, "HSE06, relaxed": 6.1}], "agreement": {"margin": 0.86, "all methods": {"on_each_member's_sign": {"agree": 5, "disagree": 0}, "on_each_pair's_order": {"agree": 3, "disagree": 0, "too_close_to_tell": 7}}, "DD-PBE0 against HSE06": {"on_each_member's_sign": {"agree": 5, "disagree": 0}, "on_each_pair's_order": {"agree": 3, "disagree": 0, "too_close_to_tell": 7}, "mean_difference": -0.08, "mean_absolute_difference_as_percent_of_the_mean_size": 1.2, "mean_absolute_difference_in_changes_between_members_as_percent_of_their_mean_size": null}, "HISS against HSE06": {"on_each_member's_sign": {"agree": 5, "disagree": 0}, "on_each_pair's_order": {"agree": 3, "disagree": 0, "too_close_to_tell": 7}, "mean_difference": -0.5, "mean_absolute_difference_as_percent_of_the_mean_size": 7.3, "mean_absolute_difference_in_changes_between_members_as_percent_of_their_mean_size": null}, "HSE06, relaxed against HSE06": {"on_each_member's_sign": {"agree": 5, "disagree": 0}, "on_each_pair's_order": {"agree": 3, "disagree": 0, "too_close_to_tell": 7}, "mean_difference": -0.02, "mean_absolute_difference_as_percent_of_the_mean_size": 0.3, "mean_absolute_difference_in_changes_between_members_as_percent_of_their_mean_size": null}, "r²SCAN against HSE06": {"on_each_member's_sign": {"agree": 4, "disagree": 0}, "on_each_pair's_order": {"agree": 2, "disagree": 0, "too_close_to_tell": 4}, "mean_difference": 0.15, "mean_absolute_difference_as_percent_of_the_mean_size": 2.2, "mean_absolute_difference_in_changes_between_members_as_percent_of_their_mean_size": null}}}, {"quantity": "the mean over sites of the barrier of the lowest hop found at charge −1 (from H on metal to a hydroxyl), in eV", "methods_and_checks": ["Plane-wave PAW DFT, in periodic amorphous cells of about 72 metal atoms that a learned potential quenched and r²SCAN relaxed. r²SCAN found the structures, and the hybrids are single points there. DD-PBE0 has 1/ε∞ of exact exchange, and HISS is a double range-separated hybrid. \"HSE06, relaxed\" is no single point, but has each structure converged again in HSE06. At each charge DFT relaxed starting structures about the site, and for a full shell that stayed there a learned potential proposed more. The lowest form at the site was taken, which needn't be the lowest in the cell. Where hops were searched, it then settled, step by step, into any lower minimum that it reaches with its electrons kept, either over less than 0.2 eV or, if that minimum is no hop away, by a way no higher than its lowest hop. Values are for the settled form unless they say otherwise. H was searched throughout one sphere, of radius 3.5 Å about an O, so its forms lie at different places. At +1 it's a hydroxyl. At −1 it was searched as H⁻ on metal, and separately as a hydroxyl beside two electrons that metals trap within 4.2 Å of the H, and a level takes the lower of those in each method unless it says otherwise. That second search mostly began by drawing two metals together as the O between them made way. It had no learned potential, hops or settling, so how fast its form arises is unknown, and charge 0 wasn't started from it. A hop moves an O or H by over 1.5 Å to another site, or changes what an H is bonded to. It keeps any trapped electrons at every minimum and saddle on its way, and in r²SCAN has a barrier back of at least 0.15 eV. Its barrier is r²SCAN's highest saddle over the start, with no zero-point energy or correction for images. Where it has several, those within 0.1 eV of that one were tested too, and some lower ones, as where its prefactor is large. Its rate adds the waiting time over any of them that lengthens the wait by a quarter or more in some method. An untested one may still be the slowest. A rate is along that one way, and counts no time in any minimum but the start. A hop's end may fall further. A single hop may be undone, so these aren't the activation energies of diffusion. A hop is a site's lowest of its sort in r²SCAN, even where the defect would sooner ionise. A site has no value where none of that sort was converged, and may have none where its search suggests a lower one, so those that have one needn't be typical. Nor has it one in a method in which the hop is shallow, with a filled level at its start or a counted saddle over the conduction edge or within 0.3 eV of it. Two sites of a cell that give the same values, as where they lead to one form, count once. The methods share their sites, so they can agree on a difference that is only the sites' scatter, and the margin is only about one standard error of a difference. Against the RPA at the same structures, 36 barriers of defects with H were on average 12% lower in r²SCAN, and 7 to 8% in HSE06 and DD-PBE0, while HISS's scattered by 12%. For 24 of bare vacancies, the root mean square difference was 5% in HSE06 and DD-PBE0, 10% in r²SCAN and 14% in HISS. Converged again in cells eight times as large, in r²SCAN at the lower cutoff, 61 barriers moved by 0.10 eV (root mean square; 12% of their mean), and most where the defect rearranges the film widely. Nine more had saddles whose filled level lay over r²SCAN's conduction edge or within 0.3 eV of it, and at least four of those ionised. Even with their electrons kept at the defect, the nine fell by 25% on average (17% in HSE06 at those structures), and two by over 75%. We found no measurement of single hops in a film, or of H⁻'s, so only H⁺'s long-range diffusion was tested. For H⁺ in crystalline In₂O₃, HSE06's diffusivity at 450 °C was 6 times the measured one, within our bar of 30 times, but its activation energy was 44% (0.21 eV) too high, which misses our bar of 25%. In amorphous InGaZnO₄, HSE06's diffusivity (a geometric mean of eight cells) was off from four measured ones by a factor of 12 (from the logarithms' root mean square), within the bar of 30, being about 12 times too low at 100 °C and 19 times too high at 400. Its activation energy was 54% (0.44 eV) over the slope through those four, which misses the bar of 25%, and the other methods' were 46 to 68% over. The search was widened after the first comparison, in which HSE06 had a factor of 14 and 61%. The four are from one study, by way of a later paper's figure, of films rich in H whose ratio we took to be 1:1:1, and don't lie on one line: deuterium's slope up to 200 °C is 0.89 eV, and H's from 300 °C is 1.29. In crystalline ZnO, where we set no bar as measured slopes disagree, HSE06's diffusivity at 300 °C was about 85 times two measured ones, which traps may lower. Models of films' anneals and transistors' drift that were built on like calculations have missed their tests against measurements."], "members": [{"member": "In:Ga:Zn = 1:0:1, cooled at 10 K/ps", "note": "Over 7 of 28 sites, with a standard error of about 0.08. In r²SCAN the defect would probably ionise first at 2 of them, and the hop is shallow at 7 of them, where a larger cell would probably lower its barrier.", "HSE06": 0.92, "DD-PBE0": 0.93, "HISS": 1.1, "HSE06, relaxed": 0.92}, {"member": "In:Ga:Zn = 2:1:2, cooled at 10 K/ps", "note": "Over 4 of 28 sites, with a standard error of about 0.11. In r²SCAN the defect would probably ionise first at 2 of them, and the hop is shallow at 4 of them, where a larger cell would probably lower its barrier.", "HSE06": 1.59, "DD-PBE0": 1.62, "HISS": 1.82, "HSE06, relaxed": 1.59}, {"member": "In:Ga:Zn = 1:1:1, cooled at 10 K/ps", "note": "Over 21 of 64 sites, with a standard error of about 0.10. In r²SCAN the defect would probably ionise first at 3 of them, and the hop is shallow at 12 of them, where a larger cell would probably lower its barrier.", "HSE06": 1.22, "DD-PBE0": 1.26, "HISS": 1.39, "HSE06, relaxed": 1.22}, {"member": "In:Ga:Zn = 1:2:1, cooled at 10 K/ps", "note": "Over 14 of 32 sites, with a standard error of about 0.09. In r²SCAN the defect would probably ionise first at 1 of them, and the hop is shallow at 5 of them, where a larger cell would probably lower its barrier.", "HSE06": 1.19, "DD-PBE0": 1.24, "HISS": 1.38, "HSE06, relaxed": 1.19}, {"member": "In:Ga:Zn = 1:4:1, cooled at 10 K/ps", "note": "Over 21 of 32 sites, with a standard error of about 0.09. In r²SCAN the defect would probably ionise first at 4 of them, and the hop is shallow at 10 of them, where a larger cell would probably lower its barrier.", "HSE06": 1.28, "DD-PBE0": 1.34, "HISS": 1.48, "HSE06, relaxed": 1.27}], "agreement": {"margin": 0.16, "all methods": {"on_each_member's_sign": {"agree": 5, "disagree": 0}, "on_each_pair's_order": {"agree": 7, "disagree": 0, "too_close_to_tell": 3}}, "DD-PBE0 against HSE06": {"on_each_member's_sign": {"agree": 5, "disagree": 0}, "on_each_pair's_order": {"agree": 7, "disagree": 0, "too_close_to_tell": 3}, "mean_difference": 0.038, "mean_absolute_difference_as_percent_of_the_mean_size": 3.1, "mean_absolute_difference_in_changes_between_members_as_percent_of_their_mean_size": 8.4}, "HISS against HSE06": {"on_each_member's_sign": {"agree": 5, "disagree": 0}, "on_each_pair's_order": {"agree": 7, "disagree": 0, "too_close_to_tell": 3}, "mean_difference": 0.194, "mean_absolute_difference_as_percent_of_the_mean_size": 15.6, "mean_absolute_difference_in_changes_between_members_as_percent_of_their_mean_size": 9.8}, "HSE06, relaxed against HSE06": {"on_each_member's_sign": {"agree": 5, "disagree": 0}, "on_each_pair's_order": {"agree": 7, "disagree": 0, "too_close_to_tell": 3}, "mean_difference": -0.002, "mean_absolute_difference_as_percent_of_the_mean_size": 0.2, "mean_absolute_difference_in_changes_between_members_as_percent_of_their_mean_size": 1.4}}}, {"quantity": "the mean over sites of log10 of the rate per second of the lowest hop found at charge −1 (from H on metal to a hydroxyl), at 400 °C", "methods_and_checks": ["Plane-wave PAW DFT, in periodic amorphous cells of about 72 metal atoms that a learned potential quenched and r²SCAN relaxed. r²SCAN found the structures, and the hybrids are single points there. DD-PBE0 has 1/ε∞ of exact exchange, and HISS is a double range-separated hybrid. \"HSE06, relaxed\" is no single point, but has each structure converged again in HSE06. At each charge DFT relaxed starting structures about the site, and for a full shell that stayed there a learned potential proposed more. The lowest form at the site was taken, which needn't be the lowest in the cell. Where hops were searched, it then settled, step by step, into any lower minimum that it reaches with its electrons kept, either over less than 0.2 eV or, if that minimum is no hop away, by a way no higher than its lowest hop. Values are for the settled form unless they say otherwise. H was searched throughout one sphere, of radius 3.5 Å about an O, so its forms lie at different places. At +1 it's a hydroxyl. At −1 it was searched as H⁻ on metal, and separately as a hydroxyl beside two electrons that metals trap within 4.2 Å of the H, and a level takes the lower of those in each method unless it says otherwise. That second search mostly began by drawing two metals together as the O between them made way. It had no learned potential, hops or settling, so how fast its form arises is unknown, and charge 0 wasn't started from it. A hop moves an O or H by over 1.5 Å to another site, or changes what an H is bonded to. It keeps any trapped electrons at every minimum and saddle on its way, and in r²SCAN has a barrier back of at least 0.15 eV. Its barrier is r²SCAN's highest saddle over the start, with no zero-point energy or correction for images. Where it has several, those within 0.1 eV of that one were tested too, and some lower ones, as where its prefactor is large. Its rate adds the waiting time over any of them that lengthens the wait by a quarter or more in some method. An untested one may still be the slowest. A rate is along that one way, and counts no time in any minimum but the start. A hop's end may fall further. A single hop may be undone, so these aren't the activation energies of diffusion. A hop is a site's lowest of its sort in r²SCAN, even where the defect would sooner ionise. A site has no value where none of that sort was converged, and may have none where its search suggests a lower one, so those that have one needn't be typical. Nor has it one in a method in which the hop is shallow, with a filled level at its start or a counted saddle over the conduction edge or within 0.3 eV of it. Rates are from harmonic transition-state theory with quantum modes and no thermal expansion, times Skodje and Truhlar's tunnelling factor for a parabolic barrier. A prefactor is one saddle's rate divided by exp(−barrier/kT), so it includes the zero-point energy, which the barrier leaves out. Every method's rate has r²SCAN's prefactor, in which any other mode within 15 cm⁻¹ of zero counts as 15. Two sites of a cell that give the same values, as where they lead to one form, count once. The methods share their sites, so they can agree on a difference that is only the sites' scatter, and the margin is only about one standard error of a difference. Against the RPA at the same structures, 36 barriers of defects with H were on average 12% lower in r²SCAN, and 7 to 8% in HSE06 and DD-PBE0, while HISS's scattered by 12%. For 24 of bare vacancies, the root mean square difference was 5% in HSE06 and DD-PBE0, 10% in r²SCAN and 14% in HISS. Converged again in cells eight times as large, in r²SCAN at the lower cutoff, 61 barriers moved by 0.10 eV (root mean square; 12% of their mean), and most where the defect rearranges the film widely. Nine more had saddles whose filled level lay over r²SCAN's conduction edge or within 0.3 eV of it, and at least four of those ionised. Even with their electrons kept at the defect, the nine fell by 25% on average (17% in HSE06 at those structures), and two by over 75%. We found no measurement of single hops in a film, or of H⁻'s, so only H⁺'s long-range diffusion was tested. For H⁺ in crystalline In₂O₃, HSE06's diffusivity at 450 °C was 6 times the measured one, within our bar of 30 times, but its activation energy was 44% (0.21 eV) too high, which misses our bar of 25%. In amorphous InGaZnO₄, HSE06's diffusivity (a geometric mean of eight cells) was off from four measured ones by a factor of 12 (from the logarithms' root mean square), within the bar of 30, being about 12 times too low at 100 °C and 19 times too high at 400. Its activation energy was 54% (0.44 eV) over the slope through those four, which misses the bar of 25%, and the other methods' were 46 to 68% over. The search was widened after the first comparison, in which HSE06 had a factor of 14 and 61%. The four are from one study, by way of a later paper's figure, of films rich in H whose ratio we took to be 1:1:1, and don't lie on one line: deuterium's slope up to 200 °C is 0.89 eV, and H's from 300 °C is 1.29. In crystalline ZnO, where we set no bar as measured slopes disagree, HSE06's diffusivity at 300 °C was about 85 times two measured ones, which traps may lower. Models of films' anneals and transistors' drift that were built on like calculations have missed their tests against measurements."], "members": [{"member": "In:Ga:Zn = 1:0:1, cooled at 10 K/ps", "note": "Over 7 of 28 sites, with a standard error of about 0.57. In r²SCAN the defect would probably ionise first at 2 of them, and the hop is shallow at 7 of them, where a larger cell would probably lower its barrier.", "HSE06": 6.9, "DD-PBE0": 6.9, "HISS": 5.6, "HSE06, relaxed": 7.0}, {"member": "In:Ga:Zn = 2:1:2, cooled at 10 K/ps", "note": "Over 4 of 28 sites, with a standard error of about 0.74. In r²SCAN the defect would probably ionise first at 2 of them, and the hop is shallow at 4 of them, where a larger cell would probably lower its barrier.", "HSE06": 2.3, "DD-PBE0": 2.0, "HISS": 0.5, "HSE06, relaxed": 2.3}, {"member": "In:Ga:Zn = 1:1:1, cooled at 10 K/ps", "note": "Over 20 of 64 sites, with a standard error of about 0.67. In r²SCAN the defect would probably ionise first at 3 of them, and the hop is shallow at 12 of them, where a larger cell would probably lower its barrier.", "HSE06": 4.8, "DD-PBE0": 4.6, "HISS": 3.6, "HSE06, relaxed": 4.9}, {"member": "In:Ga:Zn = 1:2:1, cooled at 10 K/ps", "note": "Over 14 of 32 sites, with a standard error of about 0.69. In r²SCAN the defect would probably ionise first at 1 of them, and the hop is shallow at 5 of them, where a larger cell would probably lower its barrier.", "HSE06": 4.9, "DD-PBE0": 4.5, "HISS": 3.5, "HSE06, relaxed": 4.9}, {"member": "In:Ga:Zn = 1:4:1, cooled at 10 K/ps", "note": "Over 21 of 32 sites, with a standard error of about 0.65. In r²SCAN the defect would probably ionise first at 4 of them, and the hop is shallow at 10 of them, where a larger cell would probably lower its barrier.", "HSE06": 4.6, "DD-PBE0": 4.1, "HISS": 3.0, "HSE06, relaxed": 4.6}], "agreement": {"margin": 1.04, "all methods": {"on_each_member's_sign": {"agree": 4, "disagree": 0, "too_close_to_tell": 1}, "on_each_pair's_order": {"agree": 7, "disagree": 0, "too_close_to_tell": 3}}, "DD-PBE0 against HSE06": {"on_each_member's_sign": {"agree": 5, "disagree": 0}, "on_each_pair's_order": {"agree": 7, "disagree": 0, "too_close_to_tell": 3}, "mean_difference": -0.28, "mean_absolute_difference_as_percent_of_the_mean_size": 6.0, "mean_absolute_difference_in_changes_between_members_as_percent_of_their_mean_size": 12.6}, "HISS against HSE06": {"on_each_member's_sign": {"agree": 4, "disagree": 0, "too_close_to_tell": 1}, "on_each_pair's_order": {"agree": 7, "disagree": 0, "too_close_to_tell": 3}, "mean_difference": -1.46, "mean_absolute_difference_as_percent_of_the_mean_size": 31.1, "mean_absolute_difference_in_changes_between_members_as_percent_of_their_mean_size": 15.8}, "HSE06, relaxed against HSE06": {"on_each_member's_sign": {"agree": 5, "disagree": 0}, "on_each_pair's_order": {"agree": 7, "disagree": 0, "too_close_to_tell": 3}, "mean_difference": 0.04, "mean_absolute_difference_as_percent_of_the_mean_size": 0.9, "mean_absolute_difference_in_changes_between_members_as_percent_of_their_mean_size": 3.2}}}]}